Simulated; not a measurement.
{"series": "Single H atoms in oxygen vacancies in amorphous In₂O₃ in cells of two sizes", "what_changes": "the cells' size, and with it the glass itself, which quenches about 3% denser in the smaller cells. So the differences needn't be those of one glass in two sizes, and it's unknown which is nearer the bulk. They were also quenched by different versions of the learned potential", "about": "These values are gathered from the members' own records, and the series may have further members that aren't given here. A pair of members is compared in the methods that have both. The methods disagree on it if two put it in opposite orders, each by more than any stated margin, and it's otherwise too close to tell if one is within that margin. Signs are counted likewise. A percentage is null where the mean size is within the margin. Agreement between methods doesn't show that they're right.", "quantities": [{"quantity": "the share of sites that aren't at charge +1 with the Fermi level at the conduction edge, before any hop, in %", "methods_and_checks": [{"for": ["In₂O₃, in cells of 150 atoms, cooled at 30 K/ps"], "about": "Plane-wave PAW DFT, in periodic amorphous cells of 52 to 72 metal atoms that a learned potential quenched and r²SCAN relaxed. r²SCAN found the structures, and the hybrids are single points there. DD-PBE0 has 1/ε∞ of exact exchange, and HISS is a double range-separated hybrid. \"HSE06, relaxed\" is no single point, but has each structure converged again in HSE06. At each charge DFT relaxed starting structures about the site, and for a full shell that stayed there a learned potential proposed more. The lowest form at the site was taken, which needn't be the lowest in the cell. Where hops were searched, it then settled, step by step, into any lower minimum that it reaches with its electrons kept, either over less than 0.2 eV or, if that minimum is no hop away, by a way no higher than its lowest hop. Values are for the settled form unless they say otherwise. Only forms with the H on metal were searched, and a hydroxyl beside trapped electrons may lie lower, as one did by 1.1 eV in r²SCAN in a cell of amorphous SnO₂. Further electrons count as the defect's if a metal within 4.2 Å of the H has a good share of them, so their trap may be a new bond beside it. Some starts at −1 moved metals, an O or the H by 1 to 3 Å to make room for one, and how fast such a form arises is unknown. The learned potential followed up only the first round of those starts, and only where that gave a new or lower form. A formation energy has the Fermi level at the conduction edge, counts O from ½O₂ and H from ½H₂ at rest, and has Kumagai and Oba's correction for a charge's images. A level (q/q′) is the Fermi level at which those charges tie. Levels are counted from the same method's conduction edge in the perfect cell, with its atoms at rest, so a negative one is in the gap and a positive one in the band. A site that traps nothing in r²SCAN counts as a donor in the hybrids too, in which no search was made. A random sample of defects was repeated, across some tens of amorphous oxides of In or Sn with various other cations. From each method's conduction edge, 136 levels lay on average 0.53 eV higher in r²SCAN than in the RPA with G₀W₀'s edge, and 0.38 higher in HSE06 (20 and 14% of G₀W₀'s gap). DD-PBE0's and HISS's differed from the RPA's by 2 and 4% of it (root mean squares), though their gaps are 19 and 23% wider. None of those was a one-electron level, or that of a hydroxyl's own search. Shallow forms may ionise in a larger cell. Nothing that this method gives for defects in this film has been checked against measurements. Against six measured amorphous oxides with Sn or Mg, HSE06's gaps were on average 31% too narrow, and HISS's and DD-PBE0's 12 and 15% off (root mean squares). What follows is of the same method in oxides of In, Ga and Zn alone. We found no measured thermodynamic level or formation energy of this defect in an amorphous film, so those and their trends with composition are unchecked. In crystalline ZnO, r²SCAN makes H on an O site a shallow donor, as is observed. Five of hydrogen's harmonic wavenumbers in crystalline ZnO and In₂O₃ were 5.3% from measured ones in r²SCAN (root mean square, with the stretches' anharmonicity taken out), which just misses our bar of 5%. This defect's two were 8% low and 5% high. HSE06's gap of amorphous InGaZnO₄ is 21% under measured ones, and DD-PBE0's and HISS's are 8 to 9% over."}, {"for": ["In₂O₃, in cells of 180 atoms, cooled at 30 K/ps"], "about": "Plane-wave PAW DFT, in periodic amorphous cells of about 72 metal atoms that a learned potential quenched and r²SCAN relaxed. r²SCAN found the structures, and the hybrids are single points there. DD-PBE0 has 1/ε∞ of exact exchange, and HISS is a double range-separated hybrid. \"HSE06, relaxed\" is no single point, but has each structure converged again in HSE06. At each charge DFT relaxed starting structures about the site, and for a full shell that stayed there a learned potential proposed more. The lowest form at the site was taken, which needn't be the lowest in the cell. Where hops were searched, it then settled, step by step, into any lower minimum that it reaches with its electrons kept, either over less than 0.2 eV or, if that minimum is no hop away, by a way no higher than its lowest hop. Values are for the settled form unless they say otherwise. Only forms with the H on metal were searched, and a hydroxyl beside trapped electrons may lie lower. Further electrons count as the defect's if a metal within 4.2 Å of the H has a good share of them, so their trap may be a new bond beside it. Some starts at −1 moved metals or an O by 1 to 3 Å to make room for one, and how fast such a form arises is unknown. The learned potential followed up only the first round of those starts, and only where that gave a new or lower form. A formation energy has the Fermi level at the conduction edge, counts O from ½O₂ and H from ½H₂ at rest, and has Kumagai and Oba's correction for a charge's images. A level (q/q′) is the Fermi level at which those charges tie. Levels are counted from the same method's conduction edge in the perfect cell, with its atoms at rest, so a negative one is in the gap and a positive one in the band. A site that traps nothing in r²SCAN counts as a donor in the hybrids too, in which no search was made. From each method's conduction edge, 29 levels lay on average 0.57 eV higher in r²SCAN than in the RPA with G₀W₀'s edge, and 0.40 higher in HSE06 (19 and 14% of G₀W₀'s gap). DD-PBE0's and HISS's differed from the RPA's by 2 and 5% of it (root mean squares), though their gaps are 17% wider. In a larger sample r²SCAN's offset from the RPA was about 60% greater in Ga₂O₃ than in In-rich films, and HSE06's 35% (from seven and eight levels), so both probably understate a fall in levels with Ga. Shallow forms may ionise in a larger cell, and are commonest in films with little Ga. We found no measured thermodynamic level or formation energy of this defect in an amorphous film, so those and their trends with composition are unchecked. In crystalline ZnO, r²SCAN makes H on an O site a shallow donor, as is observed. Five of hydrogen's harmonic wavenumbers in crystalline ZnO and In₂O₃ were 5.3% from measured ones in r²SCAN (root mean square, with the stretches' anharmonicity taken out), which just misses our bar of 5%. This defect's two were 8% low and 5% high. HSE06's gap of amorphous InGaZnO₄ is 21% under measured ones, and DD-PBE0's and HISS's are 8 to 9% over."}], "members": [{"member": "In₂O₃, in cells of 150 atoms, cooled at 30 K/ps", "note": "Of 12 sites.", "r²SCAN": 0.0, "HSE06": 0.0, "DD-PBE0": 0.0, "HISS": 0.0}, {"member": "In₂O₃, in cells of 180 atoms, cooled at 30 K/ps", "note": "Of 21 sites.", "r²SCAN": 0.0, "HSE06": 0.0, "DD-PBE0": 0.0, "HISS": 0.0}], "agreement": {"margin": 20.0, "all methods": {"on_each_member's_sign": {"agree": 0, "disagree": 0, "too_close_to_tell": 2}, "on_each_pair's_order": {"agree": 0, "disagree": 0, "too_close_to_tell": 1}}, "HSE06 against r²SCAN": {"on_each_member's_sign": {"agree": 0, "disagree": 0, "too_close_to_tell": 2}, "on_each_pair's_order": {"agree": 0, "disagree": 0, "too_close_to_tell": 1}, "mean_difference": 0.0, "mean_absolute_difference_as_percent_of_the_mean_size": null, "mean_absolute_difference_in_changes_between_members_as_percent_of_their_mean_size": null}, "DD-PBE0 against r²SCAN": {"on_each_member's_sign": {"agree": 0, "disagree": 0, "too_close_to_tell": 2}, "on_each_pair's_order": {"agree": 0, "disagree": 0, "too_close_to_tell": 1}, "mean_difference": 0.0, "mean_absolute_difference_as_percent_of_the_mean_size": null, "mean_absolute_difference_in_changes_between_members_as_percent_of_their_mean_size": null}, "HISS against r²SCAN": {"on_each_member's_sign": {"agree": 0, "disagree": 0, "too_close_to_tell": 2}, "on_each_pair's_order": {"agree": 0, "disagree": 0, "too_close_to_tell": 1}, "mean_difference": 0.0, "mean_absolute_difference_as_percent_of_the_mean_size": null, "mean_absolute_difference_in_changes_between_members_as_percent_of_their_mean_size": null}}}, {"quantity": "the mean over sites of the formation energy at charge +1, in eV", "methods_and_checks": [{"for": ["In₂O₃, in cells of 150 atoms, cooled at 30 K/ps"], "about": "Plane-wave PAW DFT, in periodic amorphous cells of 52 to 72 metal atoms that a learned potential quenched and r²SCAN relaxed. r²SCAN found the structures, and the hybrids are single points there. DD-PBE0 has 1/ε∞ of exact exchange, and HISS is a double range-separated hybrid. \"HSE06, relaxed\" is no single point, but has each structure converged again in HSE06. At each charge DFT relaxed starting structures about the site, and for a full shell that stayed there a learned potential proposed more. The lowest form at the site was taken, which needn't be the lowest in the cell. Where hops were searched, it then settled, step by step, into any lower minimum that it reaches with its electrons kept, either over less than 0.2 eV or, if that minimum is no hop away, by a way no higher than its lowest hop. Values are for the settled form unless they say otherwise. Only forms with the H on metal were searched, and a hydroxyl beside trapped electrons may lie lower, as one did by 1.1 eV in r²SCAN in a cell of amorphous SnO₂. Further electrons count as the defect's if a metal within 4.2 Å of the H has a good share of them, so their trap may be a new bond beside it. Some starts at −1 moved metals, an O or the H by 1 to 3 Å to make room for one, and how fast such a form arises is unknown. The learned potential followed up only the first round of those starts, and only where that gave a new or lower form. A formation energy has the Fermi level at the conduction edge, counts O from ½O₂ and H from ½H₂ at rest, and has Kumagai and Oba's correction for a charge's images. A level (q/q′) is the Fermi level at which those charges tie. Levels are counted from the same method's conduction edge in the perfect cell, with its atoms at rest, so a negative one is in the gap and a positive one in the band. A site that has no such form, as one that traps nothing, has no value. Two sites of a cell that give the same values, as where they lead to one form, count once. The methods share their sites, so they can agree on a difference that is only the sites' scatter, and the margin is only about one standard error of a difference. A random sample of defects was repeated, across some tens of amorphous oxides of In or Sn with various other cations. From each method's conduction edge, 136 levels lay on average 0.53 eV higher in r²SCAN than in the RPA with G₀W₀'s edge, and 0.38 higher in HSE06 (20 and 14% of G₀W₀'s gap). DD-PBE0's and HISS's differed from the RPA's by 2 and 4% of it (root mean squares), though their gaps are 19 and 23% wider. None of those was a one-electron level, or that of a hydroxyl's own search. Shallow forms may ionise in a larger cell. Nothing that this method gives for defects in this film has been checked against measurements. Against six measured amorphous oxides with Sn or Mg, HSE06's gaps were on average 31% too narrow, and HISS's and DD-PBE0's 12 and 15% off (root mean squares). What follows is of the same method in oxides of In, Ga and Zn alone. We found no measured thermodynamic level or formation energy of this defect in an amorphous film, so those and their trends with composition are unchecked. In crystalline ZnO, r²SCAN makes H on an O site a shallow donor, as is observed. Five of hydrogen's harmonic wavenumbers in crystalline ZnO and In₂O₃ were 5.3% from measured ones in r²SCAN (root mean square, with the stretches' anharmonicity taken out), which just misses our bar of 5%. This defect's two were 8% low and 5% high. HSE06's gap of amorphous InGaZnO₄ is 21% under measured ones, and DD-PBE0's and HISS's are 8 to 9% over."}, {"for": ["In₂O₃, in cells of 180 atoms, cooled at 30 K/ps"], "about": "Plane-wave PAW DFT, in periodic amorphous cells of about 72 metal atoms that a learned potential quenched and r²SCAN relaxed. r²SCAN found the structures, and the hybrids are single points there. DD-PBE0 has 1/ε∞ of exact exchange, and HISS is a double range-separated hybrid. \"HSE06, relaxed\" is no single point, but has each structure converged again in HSE06. At each charge DFT relaxed starting structures about the site, and for a full shell that stayed there a learned potential proposed more. The lowest form at the site was taken, which needn't be the lowest in the cell. Where hops were searched, it then settled, step by step, into any lower minimum that it reaches with its electrons kept, either over less than 0.2 eV or, if that minimum is no hop away, by a way no higher than its lowest hop. Values are for the settled form unless they say otherwise. Only forms with the H on metal were searched, and a hydroxyl beside trapped electrons may lie lower. Further electrons count as the defect's if a metal within 4.2 Å of the H has a good share of them, so their trap may be a new bond beside it. Some starts at −1 moved metals or an O by 1 to 3 Å to make room for one, and how fast such a form arises is unknown. The learned potential followed up only the first round of those starts, and only where that gave a new or lower form. A formation energy has the Fermi level at the conduction edge, counts O from ½O₂ and H from ½H₂ at rest, and has Kumagai and Oba's correction for a charge's images. A level (q/q′) is the Fermi level at which those charges tie. Levels are counted from the same method's conduction edge in the perfect cell, with its atoms at rest, so a negative one is in the gap and a positive one in the band. A site that has no such form, as one that traps nothing, has no value. Two sites of a cell that give the same values, as where they lead to one form, count once. The methods share their sites, so they can agree on a difference that is only the sites' scatter, and the margin is only about one standard error of a difference. From each method's conduction edge, 29 levels lay on average 0.57 eV higher in r²SCAN than in the RPA with G₀W₀'s edge, and 0.40 higher in HSE06 (19 and 14% of G₀W₀'s gap). DD-PBE0's and HISS's differed from the RPA's by 2 and 5% of it (root mean squares), though their gaps are 17% wider. In a larger sample r²SCAN's offset from the RPA was about 60% greater in Ga₂O₃ than in In-rich films, and HSE06's 35% (from seven and eight levels), so both probably understate a fall in levels with Ga. Shallow forms may ionise in a larger cell, and are commonest in films with little Ga. We found no measured thermodynamic level or formation energy of this defect in an amorphous film, so those and their trends with composition are unchecked. In crystalline ZnO, r²SCAN makes H on an O site a shallow donor, as is observed. Five of hydrogen's harmonic wavenumbers in crystalline ZnO and In₂O₃ were 5.3% from measured ones in r²SCAN (root mean square, with the stretches' anharmonicity taken out), which just misses our bar of 5%. This defect's two were 8% low and 5% high. HSE06's gap of amorphous InGaZnO₄ is 21% under measured ones, and DD-PBE0's and HISS's are 8 to 9% over."}], "members": [{"member": "In₂O₃, in cells of 150 atoms, cooled at 30 K/ps", "note": "Over 12 of 12 sites, with a standard error of about 0.08.", "r²SCAN": 2.37, "HSE06": 2.27, "DD-PBE0": 2.53, "HISS": 2.9, "HSE06, relaxed": 2.3}, {"member": "In₂O₃, in cells of 180 atoms, cooled at 30 K/ps", "note": "Over 21 of 21 sites, with a standard error of about 0.07.", "r²SCAN": 2.47, "HSE06": 2.39, "DD-PBE0": 2.67, "HISS": 3.0, "HSE06, relaxed": 2.43}], "agreement": {"margin": 0.12, "all methods": {"on_each_member's_sign": {"agree": 2, "disagree": 0}, "on_each_pair's_order": {"agree": 0, "disagree": 0, "too_close_to_tell": 1}}, "HSE06 against r²SCAN": {"on_each_member's_sign": {"agree": 2, "disagree": 0}, "on_each_pair's_order": {"agree": 0, "disagree": 0, "too_close_to_tell": 1}, "mean_difference": -0.09, "mean_absolute_difference_as_percent_of_the_mean_size": 3.7, "mean_absolute_difference_in_changes_between_members_as_percent_of_their_mean_size": null}, "DD-PBE0 against r²SCAN": {"on_each_member's_sign": {"agree": 2, "disagree": 0}, "on_each_pair's_order": {"agree": 0, "disagree": 0, "too_close_to_tell": 1}, "mean_difference": 0.18, "mean_absolute_difference_as_percent_of_the_mean_size": 7.4, "mean_absolute_difference_in_changes_between_members_as_percent_of_their_mean_size": null}, "HISS against r²SCAN": {"on_each_member's_sign": {"agree": 2, "disagree": 0}, "on_each_pair's_order": {"agree": 0, "disagree": 0, "too_close_to_tell": 1}, "mean_difference": 0.53, "mean_absolute_difference_as_percent_of_the_mean_size": 21.9, "mean_absolute_difference_in_changes_between_members_as_percent_of_their_mean_size": null}, "HSE06, relaxed against r²SCAN": {"on_each_member's_sign": {"agree": 2, "disagree": 0}, "on_each_pair's_order": {"agree": 0, "disagree": 0, "too_close_to_tell": 1}, "mean_difference": -0.055, "mean_absolute_difference_as_percent_of_the_mean_size": 2.3, "mean_absolute_difference_in_changes_between_members_as_percent_of_their_mean_size": null}}}, {"quantity": "the mean over sites of the energy of filling the same site's vacancy from H₂, from charge 0 to +1, for each H and with electrons at the conduction edge, in eV", "methods_and_checks": [{"for": ["In₂O₃, in cells of 150 atoms, cooled at 30 K/ps"], "about": "Plane-wave PAW DFT, in periodic amorphous cells of 52 to 72 metal atoms that a learned potential quenched and r²SCAN relaxed. r²SCAN found the structures, and the hybrids are single points there. DD-PBE0 has 1/ε∞ of exact exchange, and HISS is a double range-separated hybrid. \"HSE06, relaxed\" is no single point, but has each structure converged again in HSE06. At each charge DFT relaxed starting structures about the site, and for a full shell that stayed there a learned potential proposed more. The lowest form at the site was taken, which needn't be the lowest in the cell. Where hops were searched, it then settled, step by step, into any lower minimum that it reaches with its electrons kept, either over less than 0.2 eV or, if that minimum is no hop away, by a way no higher than its lowest hop. Values are for the settled form unless they say otherwise. Only forms with the H on metal were searched, and a hydroxyl beside trapped electrons may lie lower, as one did by 1.1 eV in r²SCAN in a cell of amorphous SnO₂. Further electrons count as the defect's if a metal within 4.2 Å of the H has a good share of them, so their trap may be a new bond beside it. Some starts at −1 moved metals, an O or the H by 1 to 3 Å to make room for one, and how fast such a form arises is unknown. The learned potential followed up only the first round of those starts, and only where that gave a new or lower form. A formation energy has the Fermi level at the conduction edge, counts O from ½O₂ and H from ½H₂ at rest, and has Kumagai and Oba's correction for a charge's images. A level (q/q′) is the Fermi level at which those charges tie. Levels are counted from the same method's conduction edge in the perfect cell, with its atoms at rest, so a negative one is in the gap and a positive one in the band. A site that has no such form, as one that traps nothing, has no value. Two sites of a cell that give the same values, as where they lead to one form, count once. The methods share their sites, so they can agree on a difference that is only the sites' scatter, and the margin is only about one standard error of a difference. A random sample of defects was repeated, across some tens of amorphous oxides of In or Sn with various other cations. From each method's conduction edge, 136 levels lay on average 0.53 eV higher in r²SCAN than in the RPA with G₀W₀'s edge, and 0.38 higher in HSE06 (20 and 14% of G₀W₀'s gap). DD-PBE0's and HISS's differed from the RPA's by 2 and 4% of it (root mean squares), though their gaps are 19 and 23% wider. None of those was a one-electron level, or that of a hydroxyl's own search. Shallow forms may ionise in a larger cell. Nothing that this method gives for defects in this film has been checked against measurements. Against six measured amorphous oxides with Sn or Mg, HSE06's gaps were on average 31% too narrow, and HISS's and DD-PBE0's 12 and 15% off (root mean squares). What follows is of the same method in oxides of In, Ga and Zn alone. We found no measured thermodynamic level or formation energy of this defect in an amorphous film, so those and their trends with composition are unchecked. In crystalline ZnO, r²SCAN makes H on an O site a shallow donor, as is observed. Five of hydrogen's harmonic wavenumbers in crystalline ZnO and In₂O₃ were 5.3% from measured ones in r²SCAN (root mean square, with the stretches' anharmonicity taken out), which just misses our bar of 5%. This defect's two were 8% low and 5% high. HSE06's gap of amorphous InGaZnO₄ is 21% under measured ones, and DD-PBE0's and HISS's are 8 to 9% over."}, {"for": ["In₂O₃, in cells of 180 atoms, cooled at 30 K/ps"], "about": "Plane-wave PAW DFT, in periodic amorphous cells of about 72 metal atoms that a learned potential quenched and r²SCAN relaxed. r²SCAN found the structures, and the hybrids are single points there. DD-PBE0 has 1/ε∞ of exact exchange, and HISS is a double range-separated hybrid. \"HSE06, relaxed\" is no single point, but has each structure converged again in HSE06. At each charge DFT relaxed starting structures about the site, and for a full shell that stayed there a learned potential proposed more. The lowest form at the site was taken, which needn't be the lowest in the cell. Where hops were searched, it then settled, step by step, into any lower minimum that it reaches with its electrons kept, either over less than 0.2 eV or, if that minimum is no hop away, by a way no higher than its lowest hop. Values are for the settled form unless they say otherwise. Only forms with the H on metal were searched, and a hydroxyl beside trapped electrons may lie lower. Further electrons count as the defect's if a metal within 4.2 Å of the H has a good share of them, so their trap may be a new bond beside it. Some starts at −1 moved metals or an O by 1 to 3 Å to make room for one, and how fast such a form arises is unknown. The learned potential followed up only the first round of those starts, and only where that gave a new or lower form. A formation energy has the Fermi level at the conduction edge, counts O from ½O₂ and H from ½H₂ at rest, and has Kumagai and Oba's correction for a charge's images. A level (q/q′) is the Fermi level at which those charges tie. Levels are counted from the same method's conduction edge in the perfect cell, with its atoms at rest, so a negative one is in the gap and a positive one in the band. A site that has no such form, as one that traps nothing, has no value. Two sites of a cell that give the same values, as where they lead to one form, count once. The methods share their sites, so they can agree on a difference that is only the sites' scatter, and the margin is only about one standard error of a difference. From each method's conduction edge, 29 levels lay on average 0.57 eV higher in r²SCAN than in the RPA with G₀W₀'s edge, and 0.40 higher in HSE06 (19 and 14% of G₀W₀'s gap). DD-PBE0's and HISS's differed from the RPA's by 2 and 5% of it (root mean squares), though their gaps are 17% wider. In a larger sample r²SCAN's offset from the RPA was about 60% greater in Ga₂O₃ than in In-rich films, and HSE06's 35% (from seven and eight levels), so both probably understate a fall in levels with Ga. Shallow forms may ionise in a larger cell, and are commonest in films with little Ga. We found no measured thermodynamic level or formation energy of this defect in an amorphous film, so those and their trends with composition are unchecked. In crystalline ZnO, r²SCAN makes H on an O site a shallow donor, as is observed. Five of hydrogen's harmonic wavenumbers in crystalline ZnO and In₂O₃ were 5.3% from measured ones in r²SCAN (root mean square, with the stretches' anharmonicity taken out), which just misses our bar of 5%. This defect's two were 8% low and 5% high. HSE06's gap of amorphous InGaZnO₄ is 21% under measured ones, and DD-PBE0's and HISS's are 8 to 9% over."}], "members": [{"member": "In₂O₃, in cells of 150 atoms, cooled at 30 K/ps", "note": "Over 8 of 12 sites, with a standard error of about 0.09.", "r²SCAN": -0.86, "HSE06": -0.7, "DD-PBE0": -0.44, "HISS": -0.55, "HSE06, relaxed": -0.65}, {"member": "In₂O₃, in cells of 180 atoms, cooled at 30 K/ps", "note": "Over 15 of 21 sites, with a standard error of about 0.08.", "r²SCAN": -0.89, "HSE06": -0.76, "DD-PBE0": -0.49, "HISS": -0.64}], "agreement": {"margin": 0.13, "all methods": {"on_each_member's_sign": {"agree": 2, "disagree": 0}, "on_each_pair's_order": {"agree": 0, "disagree": 0, "too_close_to_tell": 1}}, "HSE06 against r²SCAN": {"on_each_member's_sign": {"agree": 2, "disagree": 0}, "on_each_pair's_order": {"agree": 0, "disagree": 0, "too_close_to_tell": 1}, "mean_difference": 0.145, "mean_absolute_difference_as_percent_of_the_mean_size": 16.6, "mean_absolute_difference_in_changes_between_members_as_percent_of_their_mean_size": null}, "DD-PBE0 against r²SCAN": {"on_each_member's_sign": {"agree": 2, "disagree": 0}, "on_each_pair's_order": {"agree": 0, "disagree": 0, "too_close_to_tell": 1}, "mean_difference": 0.41, "mean_absolute_difference_as_percent_of_the_mean_size": 46.9, "mean_absolute_difference_in_changes_between_members_as_percent_of_their_mean_size": null}, "HISS against r²SCAN": {"on_each_member's_sign": {"agree": 2, "disagree": 0}, "on_each_pair's_order": {"agree": 0, "disagree": 0, "too_close_to_tell": 1}, "mean_difference": 0.28, "mean_absolute_difference_as_percent_of_the_mean_size": 32.0, "mean_absolute_difference_in_changes_between_members_as_percent_of_their_mean_size": null}}}, {"quantity": "the mean over sites of the energy of filling the same site's vacancy from H₂, from charge +2 to +1, for each H and with electrons at the conduction edge, in eV", "methods_and_checks": [{"for": ["In₂O₃, in cells of 150 atoms, cooled at 30 K/ps"], "about": "Plane-wave PAW DFT, in periodic amorphous cells of 52 to 72 metal atoms that a learned potential quenched and r²SCAN relaxed. r²SCAN found the structures, and the hybrids are single points there. DD-PBE0 has 1/ε∞ of exact exchange, and HISS is a double range-separated hybrid. \"HSE06, relaxed\" is no single point, but has each structure converged again in HSE06. At each charge DFT relaxed starting structures about the site, and for a full shell that stayed there a learned potential proposed more. The lowest form at the site was taken, which needn't be the lowest in the cell. Where hops were searched, it then settled, step by step, into any lower minimum that it reaches with its electrons kept, either over less than 0.2 eV or, if that minimum is no hop away, by a way no higher than its lowest hop. Values are for the settled form unless they say otherwise. Only forms with the H on metal were searched, and a hydroxyl beside trapped electrons may lie lower, as one did by 1.1 eV in r²SCAN in a cell of amorphous SnO₂. Further electrons count as the defect's if a metal within 4.2 Å of the H has a good share of them, so their trap may be a new bond beside it. Some starts at −1 moved metals, an O or the H by 1 to 3 Å to make room for one, and how fast such a form arises is unknown. The learned potential followed up only the first round of those starts, and only where that gave a new or lower form. A formation energy has the Fermi level at the conduction edge, counts O from ½O₂ and H from ½H₂ at rest, and has Kumagai and Oba's correction for a charge's images. A level (q/q′) is the Fermi level at which those charges tie. Levels are counted from the same method's conduction edge in the perfect cell, with its atoms at rest, so a negative one is in the gap and a positive one in the band. A site that has no such form, as one that traps nothing, has no value. Two sites of a cell that give the same values, as where they lead to one form, count once. The methods share their sites, so they can agree on a difference that is only the sites' scatter, and the margin is only about one standard error of a difference. A random sample of defects was repeated, across some tens of amorphous oxides of In or Sn with various other cations. From each method's conduction edge, 136 levels lay on average 0.53 eV higher in r²SCAN than in the RPA with G₀W₀'s edge, and 0.38 higher in HSE06 (20 and 14% of G₀W₀'s gap). DD-PBE0's and HISS's differed from the RPA's by 2 and 4% of it (root mean squares), though their gaps are 19 and 23% wider. None of those was a one-electron level, or that of a hydroxyl's own search. Shallow forms may ionise in a larger cell. Nothing that this method gives for defects in this film has been checked against measurements. Against six measured amorphous oxides with Sn or Mg, HSE06's gaps were on average 31% too narrow, and HISS's and DD-PBE0's 12 and 15% off (root mean squares). What follows is of the same method in oxides of In, Ga and Zn alone. We found no measured thermodynamic level or formation energy of this defect in an amorphous film, so those and their trends with composition are unchecked. In crystalline ZnO, r²SCAN makes H on an O site a shallow donor, as is observed. Five of hydrogen's harmonic wavenumbers in crystalline ZnO and In₂O₃ were 5.3% from measured ones in r²SCAN (root mean square, with the stretches' anharmonicity taken out), which just misses our bar of 5%. This defect's two were 8% low and 5% high. HSE06's gap of amorphous InGaZnO₄ is 21% under measured ones, and DD-PBE0's and HISS's are 8 to 9% over."}, {"for": ["In₂O₃, in cells of 180 atoms, cooled at 30 K/ps"], "about": "Plane-wave PAW DFT, in periodic amorphous cells of about 72 metal atoms that a learned potential quenched and r²SCAN relaxed. r²SCAN found the structures, and the hybrids are single points there. DD-PBE0 has 1/ε∞ of exact exchange, and HISS is a double range-separated hybrid. \"HSE06, relaxed\" is no single point, but has each structure converged again in HSE06. At each charge DFT relaxed starting structures about the site, and for a full shell that stayed there a learned potential proposed more. The lowest form at the site was taken, which needn't be the lowest in the cell. Where hops were searched, it then settled, step by step, into any lower minimum that it reaches with its electrons kept, either over less than 0.2 eV or, if that minimum is no hop away, by a way no higher than its lowest hop. Values are for the settled form unless they say otherwise. Only forms with the H on metal were searched, and a hydroxyl beside trapped electrons may lie lower. Further electrons count as the defect's if a metal within 4.2 Å of the H has a good share of them, so their trap may be a new bond beside it. Some starts at −1 moved metals or an O by 1 to 3 Å to make room for one, and how fast such a form arises is unknown. The learned potential followed up only the first round of those starts, and only where that gave a new or lower form. A formation energy has the Fermi level at the conduction edge, counts O from ½O₂ and H from ½H₂ at rest, and has Kumagai and Oba's correction for a charge's images. A level (q/q′) is the Fermi level at which those charges tie. Levels are counted from the same method's conduction edge in the perfect cell, with its atoms at rest, so a negative one is in the gap and a positive one in the band. A site that has no such form, as one that traps nothing, has no value. Two sites of a cell that give the same values, as where they lead to one form, count once. The methods share their sites, so they can agree on a difference that is only the sites' scatter, and the margin is only about one standard error of a difference. From each method's conduction edge, 29 levels lay on average 0.57 eV higher in r²SCAN than in the RPA with G₀W₀'s edge, and 0.40 higher in HSE06 (19 and 14% of G₀W₀'s gap). DD-PBE0's and HISS's differed from the RPA's by 2 and 5% of it (root mean squares), though their gaps are 17% wider. In a larger sample r²SCAN's offset from the RPA was about 60% greater in Ga₂O₃ than in In-rich films, and HSE06's 35% (from seven and eight levels), so both probably understate a fall in levels with Ga. Shallow forms may ionise in a larger cell, and are commonest in films with little Ga. We found no measured thermodynamic level or formation energy of this defect in an amorphous film, so those and their trends with composition are unchecked. In crystalline ZnO, r²SCAN makes H on an O site a shallow donor, as is observed. Five of hydrogen's harmonic wavenumbers in crystalline ZnO and In₂O₃ were 5.3% from measured ones in r²SCAN (root mean square, with the stretches' anharmonicity taken out), which just misses our bar of 5%. This defect's two were 8% low and 5% high. HSE06's gap of amorphous InGaZnO₄ is 21% under measured ones, and DD-PBE0's and HISS's are 8 to 9% over."}], "members": [{"member": "In₂O₃, in cells of 150 atoms, cooled at 30 K/ps", "note": "Over 7 of 12 sites, with a standard error of about 0.10.", "r²SCAN": 0.6, "HSE06": 0.51, "DD-PBE0": 0.25, "HISS": 0.03, "HSE06, relaxed": 0.47}, {"member": "In₂O₃, in cells of 180 atoms, cooled at 30 K/ps", "note": "Over 18 of 21 sites, with a standard error of about 0.08.", "r²SCAN": 0.36, "HSE06": 0.25, "DD-PBE0": -0.03, "HISS": -0.21, "HSE06, relaxed": 0.23}], "agreement": {"margin": 0.15, "all methods": {"on_each_member's_sign": {"agree": 0, "disagree": 1, "too_close_to_tell": 1}, "on_each_pair's_order": {"agree": 1, "disagree": 0}}, "HSE06 against r²SCAN": {"on_each_member's_sign": {"agree": 2, "disagree": 0}, "on_each_pair's_order": {"agree": 1, "disagree": 0}, "mean_difference": -0.1, "mean_absolute_difference_as_percent_of_the_mean_size": 20.8, "mean_absolute_difference_in_changes_between_members_as_percent_of_their_mean_size": 8.3}, "DD-PBE0 against r²SCAN": {"on_each_member's_sign": {"agree": 1, "disagree": 0, "too_close_to_tell": 1}, "on_each_pair's_order": {"agree": 1, "disagree": 0}, "mean_difference": -0.37, "mean_absolute_difference_as_percent_of_the_mean_size": 77.1, "mean_absolute_difference_in_changes_between_members_as_percent_of_their_mean_size": 16.7}, "HISS against r²SCAN": {"on_each_member's_sign": {"agree": 0, "disagree": 1, "too_close_to_tell": 1}, "on_each_pair's_order": {"agree": 1, "disagree": 0}, "mean_difference": -0.57, "mean_absolute_difference_as_percent_of_the_mean_size": 118.7, "mean_absolute_difference_in_changes_between_members_as_percent_of_their_mean_size": 0.0}, "HSE06, relaxed against r²SCAN": {"on_each_member's_sign": {"agree": 2, "disagree": 0}, "on_each_pair's_order": {"agree": 1, "disagree": 0}, "mean_difference": -0.13, "mean_absolute_difference_as_percent_of_the_mean_size": 27.1, "mean_absolute_difference_in_changes_between_members_as_percent_of_their_mean_size": 0.0}}}, {"quantity": "the mean over sites of the level (+1/−1) from the conduction edge, in eV", "methods_and_checks": [{"for": ["In₂O₃, in cells of 150 atoms, cooled at 30 K/ps"], "about": "Plane-wave PAW DFT, in periodic amorphous cells of 52 to 72 metal atoms that a learned potential quenched and r²SCAN relaxed. r²SCAN found the structures, and the hybrids are single points there. DD-PBE0 has 1/ε∞ of exact exchange, and HISS is a double range-separated hybrid. \"HSE06, relaxed\" is no single point, but has each structure converged again in HSE06. At each charge DFT relaxed starting structures about the site, and for a full shell that stayed there a learned potential proposed more. The lowest form at the site was taken, which needn't be the lowest in the cell. Where hops were searched, it then settled, step by step, into any lower minimum that it reaches with its electrons kept, either over less than 0.2 eV or, if that minimum is no hop away, by a way no higher than its lowest hop. Values are for the settled form unless they say otherwise. Only forms with the H on metal were searched, and a hydroxyl beside trapped electrons may lie lower, as one did by 1.1 eV in r²SCAN in a cell of amorphous SnO₂. Further electrons count as the defect's if a metal within 4.2 Å of the H has a good share of them, so their trap may be a new bond beside it. Some starts at −1 moved metals, an O or the H by 1 to 3 Å to make room for one, and how fast such a form arises is unknown. The learned potential followed up only the first round of those starts, and only where that gave a new or lower form. A formation energy has the Fermi level at the conduction edge, counts O from ½O₂ and H from ½H₂ at rest, and has Kumagai and Oba's correction for a charge's images. A level (q/q′) is the Fermi level at which those charges tie. Levels are counted from the same method's conduction edge in the perfect cell, with its atoms at rest, so a negative one is in the gap and a positive one in the band. A site that has no such form, as one that traps nothing, has no value. Two sites of a cell that give the same values, as where they lead to one form, count once. The methods share their sites, so they can agree on a difference that is only the sites' scatter, and the margin is only about one standard error of a difference. A random sample of defects was repeated, across some tens of amorphous oxides of In or Sn with various other cations. From each method's conduction edge, 136 levels lay on average 0.53 eV higher in r²SCAN than in the RPA with G₀W₀'s edge, and 0.38 higher in HSE06 (20 and 14% of G₀W₀'s gap). DD-PBE0's and HISS's differed from the RPA's by 2 and 4% of it (root mean squares), though their gaps are 19 and 23% wider. None of those was a one-electron level, or that of a hydroxyl's own search. Shallow forms may ionise in a larger cell. Nothing that this method gives for defects in this film has been checked against measurements. Against six measured amorphous oxides with Sn or Mg, HSE06's gaps were on average 31% too narrow, and HISS's and DD-PBE0's 12 and 15% off (root mean squares). What follows is of the same method in oxides of In, Ga and Zn alone. We found no measured thermodynamic level or formation energy of this defect in an amorphous film, so those and their trends with composition are unchecked. In crystalline ZnO, r²SCAN makes H on an O site a shallow donor, as is observed. Five of hydrogen's harmonic wavenumbers in crystalline ZnO and In₂O₃ were 5.3% from measured ones in r²SCAN (root mean square, with the stretches' anharmonicity taken out), which just misses our bar of 5%. This defect's two were 8% low and 5% high. HSE06's gap of amorphous InGaZnO₄ is 21% under measured ones, and DD-PBE0's and HISS's are 8 to 9% over."}, {"for": ["In₂O₃, in cells of 180 atoms, cooled at 30 K/ps"], "about": "Plane-wave PAW DFT, in periodic amorphous cells of about 72 metal atoms that a learned potential quenched and r²SCAN relaxed. r²SCAN found the structures, and the hybrids are single points there. DD-PBE0 has 1/ε∞ of exact exchange, and HISS is a double range-separated hybrid. \"HSE06, relaxed\" is no single point, but has each structure converged again in HSE06. At each charge DFT relaxed starting structures about the site, and for a full shell that stayed there a learned potential proposed more. The lowest form at the site was taken, which needn't be the lowest in the cell. Where hops were searched, it then settled, step by step, into any lower minimum that it reaches with its electrons kept, either over less than 0.2 eV or, if that minimum is no hop away, by a way no higher than its lowest hop. Values are for the settled form unless they say otherwise. Only forms with the H on metal were searched, and a hydroxyl beside trapped electrons may lie lower. Further electrons count as the defect's if a metal within 4.2 Å of the H has a good share of them, so their trap may be a new bond beside it. Some starts at −1 moved metals or an O by 1 to 3 Å to make room for one, and how fast such a form arises is unknown. The learned potential followed up only the first round of those starts, and only where that gave a new or lower form. A formation energy has the Fermi level at the conduction edge, counts O from ½O₂ and H from ½H₂ at rest, and has Kumagai and Oba's correction for a charge's images. A level (q/q′) is the Fermi level at which those charges tie. Levels are counted from the same method's conduction edge in the perfect cell, with its atoms at rest, so a negative one is in the gap and a positive one in the band. A site that has no such form, as one that traps nothing, has no value. Two sites of a cell that give the same values, as where they lead to one form, count once. The methods share their sites, so they can agree on a difference that is only the sites' scatter, and the margin is only about one standard error of a difference. From each method's conduction edge, 29 levels lay on average 0.57 eV higher in r²SCAN than in the RPA with G₀W₀'s edge, and 0.40 higher in HSE06 (19 and 14% of G₀W₀'s gap). DD-PBE0's and HISS's differed from the RPA's by 2 and 5% of it (root mean squares), though their gaps are 17% wider. In a larger sample r²SCAN's offset from the RPA was about 60% greater in Ga₂O₃ than in In-rich films, and HSE06's 35% (from seven and eight levels), so both probably understate a fall in levels with Ga. Shallow forms may ionise in a larger cell, and are commonest in films with little Ga. We found no measured thermodynamic level or formation energy of this defect in an amorphous film, so those and their trends with composition are unchecked. In crystalline ZnO, r²SCAN makes H on an O site a shallow donor, as is observed. Five of hydrogen's harmonic wavenumbers in crystalline ZnO and In₂O₃ were 5.3% from measured ones in r²SCAN (root mean square, with the stretches' anharmonicity taken out), which just misses our bar of 5%. This defect's two were 8% low and 5% high. HSE06's gap of amorphous InGaZnO₄ is 21% under measured ones, and DD-PBE0's and HISS's are 8 to 9% over."}], "members": [{"member": "In₂O₃, in cells of 150 atoms, cooled at 30 K/ps", "note": "Over 9 of 12 sites, with a standard error of about 0.15. It leaves out the 1 at which r²SCAN traps nothing, and so is probably too deep for the film as a whole. At 8 of those 9 sites it rests on a form that is shallow in r²SCAN, with a filled level over the conduction edge or within 0.3 eV of it, and half or more of such forms ionised in a larger cell of an In–Ga–Zn oxide.", "r²SCAN": 1.41, "HSE06": 1.29, "DD-PBE0": 1.03, "HISS": 1.01, "HSE06, relaxed": 1.24}, {"member": "In₂O₃, in cells of 180 atoms, cooled at 30 K/ps", "note": "Over 15 of 21 sites, with a standard error of about 0.05. It leaves out the 4 at which r²SCAN traps nothing, and so is probably too deep for the film as a whole. At 13 of those 15 sites it rests on a form that is shallow in r²SCAN, with a filled level over the conduction edge or within 0.3 eV of it, and half or more of such forms ionised in a larger cell.", "r²SCAN": 1.36, "HSE06": 1.23, "DD-PBE0": 0.96, "HISS": 0.95, "HSE06, relaxed": 1.18}], "agreement": {"margin": 0.22, "all methods": {"on_each_member's_sign": {"agree": 2, "disagree": 0}, "on_each_pair's_order": {"agree": 0, "disagree": 0, "too_close_to_tell": 1}}, "HSE06 against r²SCAN": {"on_each_member's_sign": {"agree": 2, "disagree": 0}, "on_each_pair's_order": {"agree": 0, "disagree": 0, "too_close_to_tell": 1}, "mean_difference": -0.125, "mean_absolute_difference_as_percent_of_the_mean_size": 9.0, "mean_absolute_difference_in_changes_between_members_as_percent_of_their_mean_size": null}, "DD-PBE0 against r²SCAN": {"on_each_member's_sign": {"agree": 2, "disagree": 0}, "on_each_pair's_order": {"agree": 0, "disagree": 0, "too_close_to_tell": 1}, "mean_difference": -0.39, "mean_absolute_difference_as_percent_of_the_mean_size": 28.2, "mean_absolute_difference_in_changes_between_members_as_percent_of_their_mean_size": null}, "HISS against r²SCAN": {"on_each_member's_sign": {"agree": 2, "disagree": 0}, "on_each_pair's_order": {"agree": 0, "disagree": 0, "too_close_to_tell": 1}, "mean_difference": -0.405, "mean_absolute_difference_as_percent_of_the_mean_size": 29.2, "mean_absolute_difference_in_changes_between_members_as_percent_of_their_mean_size": null}, "HSE06, relaxed against r²SCAN": {"on_each_member's_sign": {"agree": 2, "disagree": 0}, "on_each_pair's_order": {"agree": 0, "disagree": 0, "too_close_to_tell": 1}, "mean_difference": -0.175, "mean_absolute_difference_as_percent_of_the_mean_size": 12.6, "mean_absolute_difference_in_changes_between_members_as_percent_of_their_mean_size": null}}}, {"quantity": "the mean over sites of the level (+1/−1) from the conduction edge once each charge has made the most downhill of its lowest few hops, if any, in eV", "methods_and_checks": [{"for": ["In₂O₃, in cells of 150 atoms, cooled at 30 K/ps"], "about": "Plane-wave PAW DFT, in periodic amorphous cells of 52 to 72 metal atoms that a learned potential quenched and r²SCAN relaxed. r²SCAN found the structures, and the hybrids are single points there. DD-PBE0 has 1/ε∞ of exact exchange, and HISS is a double range-separated hybrid. \"HSE06, relaxed\" is no single point, but has each structure converged again in HSE06. At each charge DFT relaxed starting structures about the site, and for a full shell that stayed there a learned potential proposed more. The lowest form at the site was taken, which needn't be the lowest in the cell. Where hops were searched, it then settled, step by step, into any lower minimum that it reaches with its electrons kept, either over less than 0.2 eV or, if that minimum is no hop away, by a way no higher than its lowest hop. Values are for the settled form unless they say otherwise. Only forms with the H on metal were searched, and a hydroxyl beside trapped electrons may lie lower, as one did by 1.1 eV in r²SCAN in a cell of amorphous SnO₂. Further electrons count as the defect's if a metal within 4.2 Å of the H has a good share of them, so their trap may be a new bond beside it. Some starts at −1 moved metals, an O or the H by 1 to 3 Å to make room for one, and how fast such a form arises is unknown. The learned potential followed up only the first round of those starts, and only where that gave a new or lower form. A formation energy has the Fermi level at the conduction edge, counts O from ½O₂ and H from ½H₂ at rest, and has Kumagai and Oba's correction for a charge's images. A level (q/q′) is the Fermi level at which those charges tie. Levels are counted from the same method's conduction edge in the perfect cell, with its atoms at rest, so a negative one is in the gap and a positive one in the band. A site that has no such form, as one that traps nothing, has no value. Two sites of a cell that give the same values, as where they lead to one form, count once. The methods share their sites, so they can agree on a difference that is only the sites' scatter, and the margin is only about one standard error of a difference. A random sample of defects was repeated, across some tens of amorphous oxides of In or Sn with various other cations. From each method's conduction edge, 136 levels lay on average 0.53 eV higher in r²SCAN than in the RPA with G₀W₀'s edge, and 0.38 higher in HSE06 (20 and 14% of G₀W₀'s gap). DD-PBE0's and HISS's differed from the RPA's by 2 and 4% of it (root mean squares), though their gaps are 19 and 23% wider. None of those was a one-electron level, or that of a hydroxyl's own search. Shallow forms may ionise in a larger cell. Nothing that this method gives for defects in this film has been checked against measurements. Against six measured amorphous oxides with Sn or Mg, HSE06's gaps were on average 31% too narrow, and HISS's and DD-PBE0's 12 and 15% off (root mean squares). What follows is of the same method in oxides of In, Ga and Zn alone. We found no measured thermodynamic level or formation energy of this defect in an amorphous film, so those and their trends with composition are unchecked. In crystalline ZnO, r²SCAN makes H on an O site a shallow donor, as is observed. Five of hydrogen's harmonic wavenumbers in crystalline ZnO and In₂O₃ were 5.3% from measured ones in r²SCAN (root mean square, with the stretches' anharmonicity taken out), which just misses our bar of 5%. This defect's two were 8% low and 5% high. HSE06's gap of amorphous InGaZnO₄ is 21% under measured ones, and DD-PBE0's and HISS's are 8 to 9% over."}, {"for": ["In₂O₃, in cells of 180 atoms, cooled at 30 K/ps"], "about": "Plane-wave PAW DFT, in periodic amorphous cells of about 72 metal atoms that a learned potential quenched and r²SCAN relaxed. r²SCAN found the structures, and the hybrids are single points there. DD-PBE0 has 1/ε∞ of exact exchange, and HISS is a double range-separated hybrid. \"HSE06, relaxed\" is no single point, but has each structure converged again in HSE06. At each charge DFT relaxed starting structures about the site, and for a full shell that stayed there a learned potential proposed more. The lowest form at the site was taken, which needn't be the lowest in the cell. Where hops were searched, it then settled, step by step, into any lower minimum that it reaches with its electrons kept, either over less than 0.2 eV or, if that minimum is no hop away, by a way no higher than its lowest hop. Values are for the settled form unless they say otherwise. Only forms with the H on metal were searched, and a hydroxyl beside trapped electrons may lie lower. Further electrons count as the defect's if a metal within 4.2 Å of the H has a good share of them, so their trap may be a new bond beside it. Some starts at −1 moved metals or an O by 1 to 3 Å to make room for one, and how fast such a form arises is unknown. The learned potential followed up only the first round of those starts, and only where that gave a new or lower form. A formation energy has the Fermi level at the conduction edge, counts O from ½O₂ and H from ½H₂ at rest, and has Kumagai and Oba's correction for a charge's images. A level (q/q′) is the Fermi level at which those charges tie. Levels are counted from the same method's conduction edge in the perfect cell, with its atoms at rest, so a negative one is in the gap and a positive one in the band. A site that has no such form, as one that traps nothing, has no value. Two sites of a cell that give the same values, as where they lead to one form, count once. The methods share their sites, so they can agree on a difference that is only the sites' scatter, and the margin is only about one standard error of a difference. From each method's conduction edge, 29 levels lay on average 0.57 eV higher in r²SCAN than in the RPA with G₀W₀'s edge, and 0.40 higher in HSE06 (19 and 14% of G₀W₀'s gap). DD-PBE0's and HISS's differed from the RPA's by 2 and 5% of it (root mean squares), though their gaps are 17% wider. In a larger sample r²SCAN's offset from the RPA was about 60% greater in Ga₂O₃ than in In-rich films, and HSE06's 35% (from seven and eight levels), so both probably understate a fall in levels with Ga. Shallow forms may ionise in a larger cell, and are commonest in films with little Ga. We found no measured thermodynamic level or formation energy of this defect in an amorphous film, so those and their trends with composition are unchecked. In crystalline ZnO, r²SCAN makes H on an O site a shallow donor, as is observed. Five of hydrogen's harmonic wavenumbers in crystalline ZnO and In₂O₃ were 5.3% from measured ones in r²SCAN (root mean square, with the stretches' anharmonicity taken out), which just misses our bar of 5%. This defect's two were 8% low and 5% high. HSE06's gap of amorphous InGaZnO₄ is 21% under measured ones, and DD-PBE0's and HISS's are 8 to 9% over."}], "members": [{"member": "In₂O₃, in cells of 150 atoms, cooled at 30 K/ps", "note": "Over 9 of 12 sites, with a standard error of about 0.12. It leaves out the 1 at which r²SCAN traps nothing, and so is probably too deep for the film as a whole. At 8 of those 9 sites it rests on a form that is shallow in r²SCAN, with a filled level over the conduction edge or within 0.3 eV of it, and half or more of such forms ionised in a larger cell of an In–Ga–Zn oxide.", "r²SCAN": 1.53, "HSE06": 1.41, "DD-PBE0": 1.15, "HISS": 1.11, "HSE06, relaxed": 1.36}, {"member": "In₂O₃, in cells of 180 atoms, cooled at 30 K/ps", "note": "Over 15 of 21 sites, with a standard error of about 0.05. It leaves out the 4 at which r²SCAN traps nothing, and so is probably too deep for the film as a whole. At 13 of those 15 sites it rests on a form that is shallow in r²SCAN, with a filled level over the conduction edge or within 0.3 eV of it, and half or more of such forms ionised in a larger cell.", "r²SCAN": 1.47, "HSE06": 1.36, "DD-PBE0": 1.09, "HISS": 1.02, "HSE06, relaxed": 1.31}], "agreement": {"margin": 0.17, "all methods": {"on_each_member's_sign": {"agree": 2, "disagree": 0}, "on_each_pair's_order": {"agree": 0, "disagree": 0, "too_close_to_tell": 1}}, "HSE06 against r²SCAN": {"on_each_member's_sign": {"agree": 2, "disagree": 0}, "on_each_pair's_order": {"agree": 0, "disagree": 0, "too_close_to_tell": 1}, "mean_difference": -0.115, "mean_absolute_difference_as_percent_of_the_mean_size": 7.7, "mean_absolute_difference_in_changes_between_members_as_percent_of_their_mean_size": null}, "DD-PBE0 against r²SCAN": {"on_each_member's_sign": {"agree": 2, "disagree": 0}, "on_each_pair's_order": {"agree": 0, "disagree": 0, "too_close_to_tell": 1}, "mean_difference": -0.38, "mean_absolute_difference_as_percent_of_the_mean_size": 25.3, "mean_absolute_difference_in_changes_between_members_as_percent_of_their_mean_size": null}, "HISS against r²SCAN": {"on_each_member's_sign": {"agree": 2, "disagree": 0}, "on_each_pair's_order": {"agree": 0, "disagree": 0, "too_close_to_tell": 1}, "mean_difference": -0.435, "mean_absolute_difference_as_percent_of_the_mean_size": 29.0, "mean_absolute_difference_in_changes_between_members_as_percent_of_their_mean_size": null}, "HSE06, relaxed against r²SCAN": {"on_each_member's_sign": {"agree": 2, "disagree": 0}, "on_each_pair's_order": {"agree": 0, "disagree": 0, "too_close_to_tell": 1}, "mean_difference": -0.165, "mean_absolute_difference_as_percent_of_the_mean_size": 11.0, "mean_absolute_difference_in_changes_between_members_as_percent_of_their_mean_size": null}}}, {"quantity": "the mean over sites of the formation energy at charge −1, in eV", "methods_and_checks": [{"for": ["In₂O₃, in cells of 150 atoms, cooled at 30 K/ps"], "about": "Plane-wave PAW DFT, in periodic amorphous cells of 52 to 72 metal atoms that a learned potential quenched and r²SCAN relaxed. r²SCAN found the structures, and the hybrids are single points there. DD-PBE0 has 1/ε∞ of exact exchange, and HISS is a double range-separated hybrid. \"HSE06, relaxed\" is no single point, but has each structure converged again in HSE06. At each charge DFT relaxed starting structures about the site, and for a full shell that stayed there a learned potential proposed more. The lowest form at the site was taken, which needn't be the lowest in the cell. Where hops were searched, it then settled, step by step, into any lower minimum that it reaches with its electrons kept, either over less than 0.2 eV or, if that minimum is no hop away, by a way no higher than its lowest hop. Values are for the settled form unless they say otherwise. Only forms with the H on metal were searched, and a hydroxyl beside trapped electrons may lie lower, as one did by 1.1 eV in r²SCAN in a cell of amorphous SnO₂. Further electrons count as the defect's if a metal within 4.2 Å of the H has a good share of them, so their trap may be a new bond beside it. Some starts at −1 moved metals, an O or the H by 1 to 3 Å to make room for one, and how fast such a form arises is unknown. The learned potential followed up only the first round of those starts, and only where that gave a new or lower form. A formation energy has the Fermi level at the conduction edge, counts O from ½O₂ and H from ½H₂ at rest, and has Kumagai and Oba's correction for a charge's images. A level (q/q′) is the Fermi level at which those charges tie. Levels are counted from the same method's conduction edge in the perfect cell, with its atoms at rest, so a negative one is in the gap and a positive one in the band. A site that has no such form, as one that traps nothing, has no value. Two sites of a cell that give the same values, as where they lead to one form, count once. The methods share their sites, so they can agree on a difference that is only the sites' scatter, and the margin is only about one standard error of a difference. A random sample of defects was repeated, across some tens of amorphous oxides of In or Sn with various other cations. From each method's conduction edge, 136 levels lay on average 0.53 eV higher in r²SCAN than in the RPA with G₀W₀'s edge, and 0.38 higher in HSE06 (20 and 14% of G₀W₀'s gap). DD-PBE0's and HISS's differed from the RPA's by 2 and 4% of it (root mean squares), though their gaps are 19 and 23% wider. None of those was a one-electron level, or that of a hydroxyl's own search. Shallow forms may ionise in a larger cell. Nothing that this method gives for defects in this film has been checked against measurements. Against six measured amorphous oxides with Sn or Mg, HSE06's gaps were on average 31% too narrow, and HISS's and DD-PBE0's 12 and 15% off (root mean squares). What follows is of the same method in oxides of In, Ga and Zn alone. We found no measured thermodynamic level or formation energy of this defect in an amorphous film, so those and their trends with composition are unchecked. In crystalline ZnO, r²SCAN makes H on an O site a shallow donor, as is observed. Five of hydrogen's harmonic wavenumbers in crystalline ZnO and In₂O₃ were 5.3% from measured ones in r²SCAN (root mean square, with the stretches' anharmonicity taken out), which just misses our bar of 5%. This defect's two were 8% low and 5% high. HSE06's gap of amorphous InGaZnO₄ is 21% under measured ones, and DD-PBE0's and HISS's are 8 to 9% over."}, {"for": ["In₂O₃, in cells of 180 atoms, cooled at 30 K/ps"], "about": "Plane-wave PAW DFT, in periodic amorphous cells of about 72 metal atoms that a learned potential quenched and r²SCAN relaxed. r²SCAN found the structures, and the hybrids are single points there. DD-PBE0 has 1/ε∞ of exact exchange, and HISS is a double range-separated hybrid. \"HSE06, relaxed\" is no single point, but has each structure converged again in HSE06. At each charge DFT relaxed starting structures about the site, and for a full shell that stayed there a learned potential proposed more. The lowest form at the site was taken, which needn't be the lowest in the cell. Where hops were searched, it then settled, step by step, into any lower minimum that it reaches with its electrons kept, either over less than 0.2 eV or, if that minimum is no hop away, by a way no higher than its lowest hop. Values are for the settled form unless they say otherwise. Only forms with the H on metal were searched, and a hydroxyl beside trapped electrons may lie lower. Further electrons count as the defect's if a metal within 4.2 Å of the H has a good share of them, so their trap may be a new bond beside it. Some starts at −1 moved metals or an O by 1 to 3 Å to make room for one, and how fast such a form arises is unknown. The learned potential followed up only the first round of those starts, and only where that gave a new or lower form. A formation energy has the Fermi level at the conduction edge, counts O from ½O₂ and H from ½H₂ at rest, and has Kumagai and Oba's correction for a charge's images. A level (q/q′) is the Fermi level at which those charges tie. Levels are counted from the same method's conduction edge in the perfect cell, with its atoms at rest, so a negative one is in the gap and a positive one in the band. A site that has no such form, as one that traps nothing, has no value. Two sites of a cell that give the same values, as where they lead to one form, count once. The methods share their sites, so they can agree on a difference that is only the sites' scatter, and the margin is only about one standard error of a difference. From each method's conduction edge, 29 levels lay on average 0.57 eV higher in r²SCAN than in the RPA with G₀W₀'s edge, and 0.40 higher in HSE06 (19 and 14% of G₀W₀'s gap). DD-PBE0's and HISS's differed from the RPA's by 2 and 5% of it (root mean squares), though their gaps are 17% wider. In a larger sample r²SCAN's offset from the RPA was about 60% greater in Ga₂O₃ than in In-rich films, and HSE06's 35% (from seven and eight levels), so both probably understate a fall in levels with Ga. Shallow forms may ionise in a larger cell, and are commonest in films with little Ga. We found no measured thermodynamic level or formation energy of this defect in an amorphous film, so those and their trends with composition are unchecked. In crystalline ZnO, r²SCAN makes H on an O site a shallow donor, as is observed. Five of hydrogen's harmonic wavenumbers in crystalline ZnO and In₂O₃ were 5.3% from measured ones in r²SCAN (root mean square, with the stretches' anharmonicity taken out), which just misses our bar of 5%. This defect's two were 8% low and 5% high. HSE06's gap of amorphous InGaZnO₄ is 21% under measured ones, and DD-PBE0's and HISS's are 8 to 9% over."}], "members": [{"member": "In₂O₃, in cells of 150 atoms, cooled at 30 K/ps", "note": "Over 9 of 12 sites, with a standard error of about 0.28. At 8 of those 9 sites it rests on a form that is shallow in r²SCAN, with a filled level over the conduction edge or within 0.3 eV of it, and half or more of such forms ionised in a larger cell of an In–Ga–Zn oxide.", "r²SCAN": 5.25, "HSE06": 4.92, "DD-PBE0": 4.66, "HISS": 4.99, "HSE06, relaxed": 4.85}, {"member": "In₂O₃, in cells of 180 atoms, cooled at 30 K/ps", "note": "Over 15 of 21 sites, with a standard error of about 0.12. At 13 of those 15 sites it rests on a form that is shallow in r²SCAN, with a filled level over the conduction edge or within 0.3 eV of it, and half or more of such forms ionised in a larger cell.", "r²SCAN": 5.15, "HSE06": 4.83, "DD-PBE0": 4.56, "HISS": 4.89, "HSE06, relaxed": 4.76}], "agreement": {"margin": 0.39, "all methods": {"on_each_member's_sign": {"agree": 2, "disagree": 0}, "on_each_pair's_order": {"agree": 0, "disagree": 0, "too_close_to_tell": 1}}, "HSE06 against r²SCAN": {"on_each_member's_sign": {"agree": 2, "disagree": 0}, "on_each_pair's_order": {"agree": 0, "disagree": 0, "too_close_to_tell": 1}, "mean_difference": -0.325, "mean_absolute_difference_as_percent_of_the_mean_size": 6.3, "mean_absolute_difference_in_changes_between_members_as_percent_of_their_mean_size": null}, "DD-PBE0 against r²SCAN": {"on_each_member's_sign": {"agree": 2, "disagree": 0}, "on_each_pair's_order": {"agree": 0, "disagree": 0, "too_close_to_tell": 1}, "mean_difference": -0.59, "mean_absolute_difference_as_percent_of_the_mean_size": 11.3, "mean_absolute_difference_in_changes_between_members_as_percent_of_their_mean_size": null}, "HISS against r²SCAN": {"on_each_member's_sign": {"agree": 2, "disagree": 0}, "on_each_pair's_order": {"agree": 0, "disagree": 0, "too_close_to_tell": 1}, "mean_difference": -0.26, "mean_absolute_difference_as_percent_of_the_mean_size": 5.0, "mean_absolute_difference_in_changes_between_members_as_percent_of_their_mean_size": null}, "HSE06, relaxed against r²SCAN": {"on_each_member's_sign": {"agree": 2, "disagree": 0}, "on_each_pair's_order": {"agree": 0, "disagree": 0, "too_close_to_tell": 1}, "mean_difference": -0.395, "mean_absolute_difference_as_percent_of_the_mean_size": 7.6, "mean_absolute_difference_in_changes_between_members_as_percent_of_their_mean_size": null}}}, {"quantity": "the mean over sites of the trapped electrons' Kohn–Sham level, where it's the highest filled one, at charge −1, from the conduction edge, in eV", "methods_and_checks": [{"for": ["In₂O₃, in cells of 150 atoms, cooled at 30 K/ps"], "about": "Plane-wave PAW DFT, in periodic amorphous cells of 52 to 72 metal atoms that a learned potential quenched and r²SCAN relaxed. r²SCAN found the structures, and the hybrids are single points there. DD-PBE0 has 1/ε∞ of exact exchange, and HISS is a double range-separated hybrid. \"HSE06, relaxed\" is no single point, but has each structure converged again in HSE06. At each charge DFT relaxed starting structures about the site, and for a full shell that stayed there a learned potential proposed more. The lowest form at the site was taken, which needn't be the lowest in the cell. Where hops were searched, it then settled, step by step, into any lower minimum that it reaches with its electrons kept, either over less than 0.2 eV or, if that minimum is no hop away, by a way no higher than its lowest hop. Values are for the settled form unless they say otherwise. Only forms with the H on metal were searched, and a hydroxyl beside trapped electrons may lie lower, as one did by 1.1 eV in r²SCAN in a cell of amorphous SnO₂. Further electrons count as the defect's if a metal within 4.2 Å of the H has a good share of them, so their trap may be a new bond beside it. Some starts at −1 moved metals, an O or the H by 1 to 3 Å to make room for one, and how fast such a form arises is unknown. The learned potential followed up only the first round of those starts, and only where that gave a new or lower form. A formation energy has the Fermi level at the conduction edge, counts O from ½O₂ and H from ½H₂ at rest, and has Kumagai and Oba's correction for a charge's images. A level (q/q′) is the Fermi level at which those charges tie. Levels are counted from the same method's conduction edge in the perfect cell, with its atoms at rest, so a negative one is in the gap and a positive one in the band. A site that has no such form, as one that traps nothing, has no value. Two sites of a cell that give the same values, as where they lead to one form, count once. The methods share their sites, so they can agree on a difference that is only the sites' scatter, and the margin is only about one standard error of a difference. A random sample of defects was repeated, across some tens of amorphous oxides of In or Sn with various other cations. From each method's conduction edge, 136 levels lay on average 0.53 eV higher in r²SCAN than in the RPA with G₀W₀'s edge, and 0.38 higher in HSE06 (20 and 14% of G₀W₀'s gap). DD-PBE0's and HISS's differed from the RPA's by 2 and 4% of it (root mean squares), though their gaps are 19 and 23% wider. None of those was a one-electron level, or that of a hydroxyl's own search. Shallow forms may ionise in a larger cell. Nothing that this method gives for defects in this film has been checked against measurements. Against six measured amorphous oxides with Sn or Mg, HSE06's gaps were on average 31% too narrow, and HISS's and DD-PBE0's 12 and 15% off (root mean squares). What follows is of the same method in oxides of In, Ga and Zn alone. We found no measured thermodynamic level or formation energy of this defect in an amorphous film, so those and their trends with composition are unchecked. In crystalline ZnO, r²SCAN makes H on an O site a shallow donor, as is observed. Five of hydrogen's harmonic wavenumbers in crystalline ZnO and In₂O₃ were 5.3% from measured ones in r²SCAN (root mean square, with the stretches' anharmonicity taken out), which just misses our bar of 5%. This defect's two were 8% low and 5% high. HSE06's gap of amorphous InGaZnO₄ is 21% under measured ones, and DD-PBE0's and HISS's are 8 to 9% over."}, {"for": ["In₂O₃, in cells of 180 atoms, cooled at 30 K/ps"], "about": "Plane-wave PAW DFT, in periodic amorphous cells of about 72 metal atoms that a learned potential quenched and r²SCAN relaxed. r²SCAN found the structures, and the hybrids are single points there. DD-PBE0 has 1/ε∞ of exact exchange, and HISS is a double range-separated hybrid. \"HSE06, relaxed\" is no single point, but has each structure converged again in HSE06. At each charge DFT relaxed starting structures about the site, and for a full shell that stayed there a learned potential proposed more. The lowest form at the site was taken, which needn't be the lowest in the cell. Where hops were searched, it then settled, step by step, into any lower minimum that it reaches with its electrons kept, either over less than 0.2 eV or, if that minimum is no hop away, by a way no higher than its lowest hop. Values are for the settled form unless they say otherwise. Only forms with the H on metal were searched, and a hydroxyl beside trapped electrons may lie lower. Further electrons count as the defect's if a metal within 4.2 Å of the H has a good share of them, so their trap may be a new bond beside it. Some starts at −1 moved metals or an O by 1 to 3 Å to make room for one, and how fast such a form arises is unknown. The learned potential followed up only the first round of those starts, and only where that gave a new or lower form. A formation energy has the Fermi level at the conduction edge, counts O from ½O₂ and H from ½H₂ at rest, and has Kumagai and Oba's correction for a charge's images. A level (q/q′) is the Fermi level at which those charges tie. Levels are counted from the same method's conduction edge in the perfect cell, with its atoms at rest, so a negative one is in the gap and a positive one in the band. A site that has no such form, as one that traps nothing, has no value. Two sites of a cell that give the same values, as where they lead to one form, count once. The methods share their sites, so they can agree on a difference that is only the sites' scatter, and the margin is only about one standard error of a difference. From each method's conduction edge, 29 levels lay on average 0.57 eV higher in r²SCAN than in the RPA with G₀W₀'s edge, and 0.40 higher in HSE06 (19 and 14% of G₀W₀'s gap). DD-PBE0's and HISS's differed from the RPA's by 2 and 5% of it (root mean squares), though their gaps are 17% wider. In a larger sample r²SCAN's offset from the RPA was about 60% greater in Ga₂O₃ than in In-rich films, and HSE06's 35% (from seven and eight levels), so both probably understate a fall in levels with Ga. Shallow forms may ionise in a larger cell, and are commonest in films with little Ga. We found no measured thermodynamic level or formation energy of this defect in an amorphous film, so those and their trends with composition are unchecked. In crystalline ZnO, r²SCAN makes H on an O site a shallow donor, as is observed. Five of hydrogen's harmonic wavenumbers in crystalline ZnO and In₂O₃ were 5.3% from measured ones in r²SCAN (root mean square, with the stretches' anharmonicity taken out), which just misses our bar of 5%. This defect's two were 8% low and 5% high. HSE06's gap of amorphous InGaZnO₄ is 21% under measured ones, and DD-PBE0's and HISS's are 8 to 9% over."}], "members": [{"member": "In₂O₃, in cells of 150 atoms, cooled at 30 K/ps", "note": "Over 9 of 12 sites, with a standard error of about 0.11. It leaves out any site whose level is buried in the valence band in one of these methods, and so may be too shallow. At 8 of those 9 sites it rests on a form that is shallow in r²SCAN, with a filled level over the conduction edge or within 0.3 eV of it, and half or more of such forms ionised in a larger cell of an In–Ga–Zn oxide.", "r²SCAN": 0.18, "HSE06": -0.25, "DD-PBE0": -0.81, "HISS": -0.7, "HSE06, relaxed": -0.38}, {"member": "In₂O₃, in cells of 180 atoms, cooled at 30 K/ps", "note": "Over 15 of 21 sites, with a standard error of about 0.10. It leaves out any site whose level is buried in the valence band in one of these methods, and so may be too shallow. At 13 of those 15 sites it rests on a form that is shallow in r²SCAN, with a filled level over the conduction edge or within 0.3 eV of it, and half or more of such forms ionised in a larger cell.", "r²SCAN": 0.07, "HSE06": -0.36, "DD-PBE0": -0.94, "HISS": -0.78, "HSE06, relaxed": -0.55}], "agreement": {"margin": 0.16, "all methods": {"on_each_member's_sign": {"agree": 0, "disagree": 1, "too_close_to_tell": 1}, "on_each_pair's_order": {"agree": 0, "disagree": 0, "too_close_to_tell": 1}}, "HSE06 against r²SCAN": {"on_each_member's_sign": {"agree": 0, "disagree": 1, "too_close_to_tell": 1}, "on_each_pair's_order": {"agree": 0, "disagree": 0, "too_close_to_tell": 1}, "mean_difference": -0.43, "mean_absolute_difference_as_percent_of_the_mean_size": null, "mean_absolute_difference_in_changes_between_members_as_percent_of_their_mean_size": null}, "DD-PBE0 against r²SCAN": {"on_each_member's_sign": {"agree": 0, "disagree": 1, "too_close_to_tell": 1}, "on_each_pair's_order": {"agree": 0, "disagree": 0, "too_close_to_tell": 1}, "mean_difference": -1.0, "mean_absolute_difference_as_percent_of_the_mean_size": null, "mean_absolute_difference_in_changes_between_members_as_percent_of_their_mean_size": null}, "HISS against r²SCAN": {"on_each_member's_sign": {"agree": 0, "disagree": 1, "too_close_to_tell": 1}, "on_each_pair's_order": {"agree": 0, "disagree": 0, "too_close_to_tell": 1}, "mean_difference": -0.865, "mean_absolute_difference_as_percent_of_the_mean_size": null, "mean_absolute_difference_in_changes_between_members_as_percent_of_their_mean_size": null}, "HSE06, relaxed against r²SCAN": {"on_each_member's_sign": {"agree": 0, "disagree": 1, "too_close_to_tell": 1}, "on_each_pair's_order": {"agree": 0, "disagree": 0, "too_close_to_tell": 1}, "mean_difference": -0.59, "mean_absolute_difference_as_percent_of_the_mean_size": null, "mean_absolute_difference_in_changes_between_members_as_percent_of_their_mean_size": null}}}, {"quantity": "the mean over sites of the barrier of the lowest hop found at charge +1 (from H on metal to a hydroxyl), in eV", "methods_and_checks": [{"for": ["In₂O₃, in cells of 150 atoms, cooled at 30 K/ps"], "about": "Plane-wave PAW DFT, in periodic amorphous cells of 52 to 72 metal atoms that a learned potential quenched and r²SCAN relaxed. r²SCAN found the structures, and the hybrids are single points there. DD-PBE0 has 1/ε∞ of exact exchange, and HISS is a double range-separated hybrid. \"HSE06, relaxed\" is no single point, but has each structure converged again in HSE06. At each charge DFT relaxed starting structures about the site, and for a full shell that stayed there a learned potential proposed more. The lowest form at the site was taken, which needn't be the lowest in the cell. Where hops were searched, it then settled, step by step, into any lower minimum that it reaches with its electrons kept, either over less than 0.2 eV or, if that minimum is no hop away, by a way no higher than its lowest hop. Values are for the settled form unless they say otherwise. Only forms with the H on metal were searched, and a hydroxyl beside trapped electrons may lie lower, as one did by 1.1 eV in r²SCAN in a cell of amorphous SnO₂. Further electrons count as the defect's if a metal within 4.2 Å of the H has a good share of them, so their trap may be a new bond beside it. Some starts at −1 moved metals, an O or the H by 1 to 3 Å to make room for one, and how fast such a form arises is unknown. The learned potential followed up only the first round of those starts, and only where that gave a new or lower form. A hop moves an O or H by over 1.5 Å to another site, or changes what an H is bonded to. It keeps any trapped electrons at every minimum and saddle on its way, and in r²SCAN has a barrier back of at least 0.15 eV. Its barrier is r²SCAN's highest saddle over the start, with no zero-point energy or correction for images. Where it has several, those within 0.1 eV of that one were tested too, and some lower ones, as where its prefactor is large. Its rate adds the waiting time over any of them that lengthens the wait by a quarter or more in some method. An untested one may still be the slowest. A rate is along that one way, and counts no time in any minimum but the start. A hop's end may fall further. A single hop may be undone, so these aren't the activation energies of diffusion. A hop is a site's lowest of its sort in r²SCAN, even where the defect would sooner ionise. A site has no value where none of that sort was converged, and may have none where its search suggests a lower one, so those that have one needn't be typical. Nor has it one in a method in which the hop is shallow, with a filled level at its start or a counted saddle over the conduction edge or within 0.3 eV of it. Two sites of a cell that give the same values, as where they lead to one form, count once. The methods share their sites, so they can agree on a difference that is only the sites' scatter, and the margin is only about one standard error of a difference. A random sample of defects was repeated, across some tens of amorphous oxides of In or Sn with various other cations. Against the RPA at the same structures, 227 barriers differed by 14% of their mean in r²SCAN, 8% in HSE06, 7% in DD-PBE0 and 18% in HISS (root mean squares). On average r²SCAN's were 7% lower, and HISS's 7% higher. The following tests are of the same methods in amorphous In–Ga–Zn oxides, and not in this film. Converged again in cells eight times as large, in r²SCAN at the lower cutoff, 61 barriers moved by 0.10 eV (root mean square; 12% of their mean), and most where the defect rearranges the film widely. Nine more had saddles whose filled level lay over r²SCAN's conduction edge or within 0.3 eV of it, and at least four of those ionised. Even with their electrons kept at the defect, the nine fell by 25% on average (17% in HSE06 at those structures), and two by over 75%. Nothing that this method gives for defects in this film has been checked against measurements. Against six measured amorphous oxides with Sn or Mg, HSE06's gaps were on average 31% too narrow, and HISS's and DD-PBE0's 12 and 15% off (root mean squares). What follows is of the same method in oxides of In, Ga and Zn alone. We found no measured barrier or rate that is known to be this defect's, so these values are unchecked. Models of films' anneals and transistors' drift that were built on like calculations have missed their tests against measurements."}, {"for": ["In₂O₃, in cells of 180 atoms, cooled at 30 K/ps"], "about": "Plane-wave PAW DFT, in periodic amorphous cells of about 72 metal atoms that a learned potential quenched and r²SCAN relaxed. r²SCAN found the structures, and the hybrids are single points there. DD-PBE0 has 1/ε∞ of exact exchange, and HISS is a double range-separated hybrid. \"HSE06, relaxed\" is no single point, but has each structure converged again in HSE06. At each charge DFT relaxed starting structures about the site, and for a full shell that stayed there a learned potential proposed more. The lowest form at the site was taken, which needn't be the lowest in the cell. Where hops were searched, it then settled, step by step, into any lower minimum that it reaches with its electrons kept, either over less than 0.2 eV or, if that minimum is no hop away, by a way no higher than its lowest hop. Values are for the settled form unless they say otherwise. Only forms with the H on metal were searched, and a hydroxyl beside trapped electrons may lie lower. Further electrons count as the defect's if a metal within 4.2 Å of the H has a good share of them, so their trap may be a new bond beside it. Some starts at −1 moved metals or an O by 1 to 3 Å to make room for one, and how fast such a form arises is unknown. The learned potential followed up only the first round of those starts, and only where that gave a new or lower form. A hop moves an O or H by over 1.5 Å to another site, or changes what an H is bonded to. It keeps any trapped electrons at every minimum and saddle on its way, and in r²SCAN has a barrier back of at least 0.15 eV. Its barrier is r²SCAN's highest saddle over the start, with no zero-point energy or correction for images. Where it has several, those within 0.1 eV of that one were tested too, and some lower ones, as where its prefactor is large. Its rate adds the waiting time over any of them that lengthens the wait by a quarter or more in some method. An untested one may still be the slowest. A rate is along that one way, and counts no time in any minimum but the start. A hop's end may fall further. A single hop may be undone, so these aren't the activation energies of diffusion. A hop is a site's lowest of its sort in r²SCAN, even where the defect would sooner ionise. A site has no value where none of that sort was converged, and may have none where its search suggests a lower one, so those that have one needn't be typical. Nor has it one in a method in which the hop is shallow, with a filled level at its start or a counted saddle over the conduction edge or within 0.3 eV of it. Two sites of a cell that give the same values, as where they lead to one form, count once. The methods share their sites, so they can agree on a difference that is only the sites' scatter, and the margin is only about one standard error of a difference. Against the RPA at the same structures, 36 barriers of defects with H were on average 12% lower in r²SCAN, and 7 to 8% in HSE06 and DD-PBE0, while HISS's scattered by 12%. For 24 of bare vacancies, the root mean square difference was 5% in HSE06 and DD-PBE0, 10% in r²SCAN and 14% in HISS. Converged again in cells eight times as large, in r²SCAN at the lower cutoff, 61 barriers moved by 0.10 eV (root mean square; 12% of their mean), and most where the defect rearranges the film widely. Nine more had saddles whose filled level lay over r²SCAN's conduction edge or within 0.3 eV of it, and at least four of those ionised. Even with their electrons kept at the defect, the nine fell by 25% on average (17% in HSE06 at those structures), and two by over 75%. We found no measured barrier or rate that is known to be this defect's, so these values are unchecked. Models of films' anneals and transistors' drift that were built on like calculations have missed their tests against measurements."}], "members": [{"member": "In₂O₃, in cells of 150 atoms, cooled at 30 K/ps", "note": "Over 5 of 12 sites, with a standard error of about 0.14. In r²SCAN the defect would probably ionise first at 2 of them.", "r²SCAN": 1.03, "HSE06": 1.1, "DD-PBE0": 1.1, "HISS": 1.35, "HSE06, relaxed": 1.1}, {"member": "In₂O₃, in cells of 180 atoms, cooled at 30 K/ps", "note": "Over 13 of 21 sites, with a standard error of about 0.08. In r²SCAN the defect would probably ionise first at 4 of them.", "r²SCAN": 1.19, "HSE06": 1.24, "DD-PBE0": 1.25, "HISS": 1.46, "HSE06, relaxed": 1.24}], "agreement": {"margin": 0.2, "all methods": {"on_each_member's_sign": {"agree": 2, "disagree": 0}, "on_each_pair's_order": {"agree": 0, "disagree": 0, "too_close_to_tell": 1}}, "HSE06 against r²SCAN": {"on_each_member's_sign": {"agree": 2, "disagree": 0}, "on_each_pair's_order": {"agree": 0, "disagree": 0, "too_close_to_tell": 1}, "mean_difference": 0.06, "mean_absolute_difference_as_percent_of_the_mean_size": 5.4, "mean_absolute_difference_in_changes_between_members_as_percent_of_their_mean_size": null}, "DD-PBE0 against r²SCAN": {"on_each_member's_sign": {"agree": 2, "disagree": 0}, "on_each_pair's_order": {"agree": 0, "disagree": 0, "too_close_to_tell": 1}, "mean_difference": 0.065, "mean_absolute_difference_as_percent_of_the_mean_size": 5.9, "mean_absolute_difference_in_changes_between_members_as_percent_of_their_mean_size": null}, "HISS against r²SCAN": {"on_each_member's_sign": {"agree": 2, "disagree": 0}, "on_each_pair's_order": {"agree": 0, "disagree": 0, "too_close_to_tell": 1}, "mean_difference": 0.295, "mean_absolute_difference_as_percent_of_the_mean_size": 26.6, "mean_absolute_difference_in_changes_between_members_as_percent_of_their_mean_size": null}, "HSE06, relaxed against r²SCAN": {"on_each_member's_sign": {"agree": 2, "disagree": 0}, "on_each_pair's_order": {"agree": 0, "disagree": 0, "too_close_to_tell": 1}, "mean_difference": 0.06, "mean_absolute_difference_as_percent_of_the_mean_size": 5.4, "mean_absolute_difference_in_changes_between_members_as_percent_of_their_mean_size": null}}}, {"quantity": "the mean over sites of log10 of the rate per second of the lowest hop found at charge +1 (from H on metal to a hydroxyl), at 400 °C", "methods_and_checks": [{"for": ["In₂O₃, in cells of 150 atoms, cooled at 30 K/ps"], "about": "Plane-wave PAW DFT, in periodic amorphous cells of 52 to 72 metal atoms that a learned potential quenched and r²SCAN relaxed. r²SCAN found the structures, and the hybrids are single points there. DD-PBE0 has 1/ε∞ of exact exchange, and HISS is a double range-separated hybrid. \"HSE06, relaxed\" is no single point, but has each structure converged again in HSE06. At each charge DFT relaxed starting structures about the site, and for a full shell that stayed there a learned potential proposed more. The lowest form at the site was taken, which needn't be the lowest in the cell. Where hops were searched, it then settled, step by step, into any lower minimum that it reaches with its electrons kept, either over less than 0.2 eV or, if that minimum is no hop away, by a way no higher than its lowest hop. Values are for the settled form unless they say otherwise. Only forms with the H on metal were searched, and a hydroxyl beside trapped electrons may lie lower, as one did by 1.1 eV in r²SCAN in a cell of amorphous SnO₂. Further electrons count as the defect's if a metal within 4.2 Å of the H has a good share of them, so their trap may be a new bond beside it. Some starts at −1 moved metals, an O or the H by 1 to 3 Å to make room for one, and how fast such a form arises is unknown. The learned potential followed up only the first round of those starts, and only where that gave a new or lower form. A hop moves an O or H by over 1.5 Å to another site, or changes what an H is bonded to. It keeps any trapped electrons at every minimum and saddle on its way, and in r²SCAN has a barrier back of at least 0.15 eV. Its barrier is r²SCAN's highest saddle over the start, with no zero-point energy or correction for images. Where it has several, those within 0.1 eV of that one were tested too, and some lower ones, as where its prefactor is large. Its rate adds the waiting time over any of them that lengthens the wait by a quarter or more in some method. An untested one may still be the slowest. A rate is along that one way, and counts no time in any minimum but the start. A hop's end may fall further. A single hop may be undone, so these aren't the activation energies of diffusion. A hop is a site's lowest of its sort in r²SCAN, even where the defect would sooner ionise. A site has no value where none of that sort was converged, and may have none where its search suggests a lower one, so those that have one needn't be typical. Nor has it one in a method in which the hop is shallow, with a filled level at its start or a counted saddle over the conduction edge or within 0.3 eV of it. Rates are from harmonic transition-state theory with quantum modes and no thermal expansion, times Skodje and Truhlar's tunnelling factor for a parabolic barrier. A prefactor is one saddle's rate divided by exp(−barrier/kT), so it includes the zero-point energy, which the barrier leaves out. Every method's rate has r²SCAN's prefactor, in which any other mode within 15 cm⁻¹ of zero counts as 15. Two sites of a cell that give the same values, as where they lead to one form, count once. The methods share their sites, so they can agree on a difference that is only the sites' scatter, and the margin is only about one standard error of a difference. A random sample of defects was repeated, across some tens of amorphous oxides of In or Sn with various other cations. Against the RPA at the same structures, 227 barriers differed by 14% of their mean in r²SCAN, 8% in HSE06, 7% in DD-PBE0 and 18% in HISS (root mean squares). On average r²SCAN's were 7% lower, and HISS's 7% higher. The following tests are of the same methods in amorphous In–Ga–Zn oxides, and not in this film. Converged again in cells eight times as large, in r²SCAN at the lower cutoff, 61 barriers moved by 0.10 eV (root mean square; 12% of their mean), and most where the defect rearranges the film widely. Nine more had saddles whose filled level lay over r²SCAN's conduction edge or within 0.3 eV of it, and at least four of those ionised. Even with their electrons kept at the defect, the nine fell by 25% on average (17% in HSE06 at those structures), and two by over 75%. Nothing that this method gives for defects in this film has been checked against measurements. Against six measured amorphous oxides with Sn or Mg, HSE06's gaps were on average 31% too narrow, and HISS's and DD-PBE0's 12 and 15% off (root mean squares). What follows is of the same method in oxides of In, Ga and Zn alone. We found no measured barrier or rate that is known to be this defect's, so these values are unchecked. Models of films' anneals and transistors' drift that were built on like calculations have missed their tests against measurements."}, {"for": ["In₂O₃, in cells of 180 atoms, cooled at 30 K/ps"], "about": "Plane-wave PAW DFT, in periodic amorphous cells of about 72 metal atoms that a learned potential quenched and r²SCAN relaxed. r²SCAN found the structures, and the hybrids are single points there. DD-PBE0 has 1/ε∞ of exact exchange, and HISS is a double range-separated hybrid. \"HSE06, relaxed\" is no single point, but has each structure converged again in HSE06. At each charge DFT relaxed starting structures about the site, and for a full shell that stayed there a learned potential proposed more. The lowest form at the site was taken, which needn't be the lowest in the cell. Where hops were searched, it then settled, step by step, into any lower minimum that it reaches with its electrons kept, either over less than 0.2 eV or, if that minimum is no hop away, by a way no higher than its lowest hop. Values are for the settled form unless they say otherwise. Only forms with the H on metal were searched, and a hydroxyl beside trapped electrons may lie lower. Further electrons count as the defect's if a metal within 4.2 Å of the H has a good share of them, so their trap may be a new bond beside it. Some starts at −1 moved metals or an O by 1 to 3 Å to make room for one, and how fast such a form arises is unknown. The learned potential followed up only the first round of those starts, and only where that gave a new or lower form. A hop moves an O or H by over 1.5 Å to another site, or changes what an H is bonded to. It keeps any trapped electrons at every minimum and saddle on its way, and in r²SCAN has a barrier back of at least 0.15 eV. Its barrier is r²SCAN's highest saddle over the start, with no zero-point energy or correction for images. Where it has several, those within 0.1 eV of that one were tested too, and some lower ones, as where its prefactor is large. Its rate adds the waiting time over any of them that lengthens the wait by a quarter or more in some method. An untested one may still be the slowest. A rate is along that one way, and counts no time in any minimum but the start. A hop's end may fall further. A single hop may be undone, so these aren't the activation energies of diffusion. A hop is a site's lowest of its sort in r²SCAN, even where the defect would sooner ionise. A site has no value where none of that sort was converged, and may have none where its search suggests a lower one, so those that have one needn't be typical. Nor has it one in a method in which the hop is shallow, with a filled level at its start or a counted saddle over the conduction edge or within 0.3 eV of it. Rates are from harmonic transition-state theory with quantum modes and no thermal expansion, times Skodje and Truhlar's tunnelling factor for a parabolic barrier. A prefactor is one saddle's rate divided by exp(−barrier/kT), so it includes the zero-point energy, which the barrier leaves out. Every method's rate has r²SCAN's prefactor, in which any other mode within 15 cm⁻¹ of zero counts as 15. Two sites of a cell that give the same values, as where they lead to one form, count once. The methods share their sites, so they can agree on a difference that is only the sites' scatter, and the margin is only about one standard error of a difference. Against the RPA at the same structures, 36 barriers of defects with H were on average 12% lower in r²SCAN, and 7 to 8% in HSE06 and DD-PBE0, while HISS's scattered by 12%. For 24 of bare vacancies, the root mean square difference was 5% in HSE06 and DD-PBE0, 10% in r²SCAN and 14% in HISS. Converged again in cells eight times as large, in r²SCAN at the lower cutoff, 61 barriers moved by 0.10 eV (root mean square; 12% of their mean), and most where the defect rearranges the film widely. Nine more had saddles whose filled level lay over r²SCAN's conduction edge or within 0.3 eV of it, and at least four of those ionised. Even with their electrons kept at the defect, the nine fell by 25% on average (17% in HSE06 at those structures), and two by over 75%. We found no measured barrier or rate that is known to be this defect's, so these values are unchecked. Models of films' anneals and transistors' drift that were built on like calculations have missed their tests against measurements."}], "members": [{"member": "In₂O₃, in cells of 150 atoms, cooled at 30 K/ps", "note": "Over 5 of 12 sites, with a standard error of about 1.06. In r²SCAN the defect would probably ionise first at 2 of them.", "r²SCAN": 6.6, "HSE06": 6.0, "DD-PBE0": 6.0, "HISS": 4.1, "HSE06, relaxed": 6.0}, {"member": "In₂O₃, in cells of 180 atoms, cooled at 30 K/ps", "note": "Over 13 of 21 sites, with a standard error of about 0.60. In r²SCAN the defect would probably ionise first at 4 of them.", "r²SCAN": 4.9, "HSE06": 4.5, "DD-PBE0": 4.4, "HISS": 2.8, "HSE06, relaxed": 4.5}], "agreement": {"margin": 1.51, "all methods": {"on_each_member's_sign": {"agree": 2, "disagree": 0}, "on_each_pair's_order": {"agree": 0, "disagree": 0, "too_close_to_tell": 1}}, "HSE06 against r²SCAN": {"on_each_member's_sign": {"agree": 2, "disagree": 0}, "on_each_pair's_order": {"agree": 0, "disagree": 0, "too_close_to_tell": 1}, "mean_difference": -0.5, "mean_absolute_difference_as_percent_of_the_mean_size": 8.7, "mean_absolute_difference_in_changes_between_members_as_percent_of_their_mean_size": 11.8}, "DD-PBE0 against r²SCAN": {"on_each_member's_sign": {"agree": 2, "disagree": 0}, "on_each_pair's_order": {"agree": 1, "disagree": 0}, "mean_difference": -0.55, "mean_absolute_difference_as_percent_of_the_mean_size": 9.6, "mean_absolute_difference_in_changes_between_members_as_percent_of_their_mean_size": 5.9}, "HISS against r²SCAN": {"on_each_member's_sign": {"agree": 2, "disagree": 0}, "on_each_pair's_order": {"agree": 0, "disagree": 0, "too_close_to_tell": 1}, "mean_difference": -2.3, "mean_absolute_difference_as_percent_of_the_mean_size": 40.0, "mean_absolute_difference_in_changes_between_members_as_percent_of_their_mean_size": 23.5}, "HSE06, relaxed against r²SCAN": {"on_each_member's_sign": {"agree": 2, "disagree": 0}, "on_each_pair's_order": {"agree": 0, "disagree": 0, "too_close_to_tell": 1}, "mean_difference": -0.5, "mean_absolute_difference_as_percent_of_the_mean_size": 8.7, "mean_absolute_difference_in_changes_between_members_as_percent_of_their_mean_size": 11.8}}}, {"quantity": "the mean over sites of the barrier of the lowest hop found at charge +1 (H moves among the metals), in eV", "methods_and_checks": [{"for": ["In₂O₃, in cells of 150 atoms, cooled at 30 K/ps"], "about": "Plane-wave PAW DFT, in periodic amorphous cells of 52 to 72 metal atoms that a learned potential quenched and r²SCAN relaxed. r²SCAN found the structures, and the hybrids are single points there. DD-PBE0 has 1/ε∞ of exact exchange, and HISS is a double range-separated hybrid. \"HSE06, relaxed\" is no single point, but has each structure converged again in HSE06. At each charge DFT relaxed starting structures about the site, and for a full shell that stayed there a learned potential proposed more. The lowest form at the site was taken, which needn't be the lowest in the cell. Where hops were searched, it then settled, step by step, into any lower minimum that it reaches with its electrons kept, either over less than 0.2 eV or, if that minimum is no hop away, by a way no higher than its lowest hop. Values are for the settled form unless they say otherwise. Only forms with the H on metal were searched, and a hydroxyl beside trapped electrons may lie lower, as one did by 1.1 eV in r²SCAN in a cell of amorphous SnO₂. Further electrons count as the defect's if a metal within 4.2 Å of the H has a good share of them, so their trap may be a new bond beside it. Some starts at −1 moved metals, an O or the H by 1 to 3 Å to make room for one, and how fast such a form arises is unknown. The learned potential followed up only the first round of those starts, and only where that gave a new or lower form. A hop moves an O or H by over 1.5 Å to another site, or changes what an H is bonded to. It keeps any trapped electrons at every minimum and saddle on its way, and in r²SCAN has a barrier back of at least 0.15 eV. Its barrier is r²SCAN's highest saddle over the start, with no zero-point energy or correction for images. Where it has several, those within 0.1 eV of that one were tested too, and some lower ones, as where its prefactor is large. Its rate adds the waiting time over any of them that lengthens the wait by a quarter or more in some method. An untested one may still be the slowest. A rate is along that one way, and counts no time in any minimum but the start. A hop's end may fall further. A single hop may be undone, so these aren't the activation energies of diffusion. A hop is a site's lowest of its sort in r²SCAN, even where the defect would sooner ionise. A site has no value where none of that sort was converged, and may have none where its search suggests a lower one, so those that have one needn't be typical. Nor has it one in a method in which the hop is shallow, with a filled level at its start or a counted saddle over the conduction edge or within 0.3 eV of it. Two sites of a cell that give the same values, as where they lead to one form, count once. The methods share their sites, so they can agree on a difference that is only the sites' scatter, and the margin is only about one standard error of a difference. A random sample of defects was repeated, across some tens of amorphous oxides of In or Sn with various other cations. Against the RPA at the same structures, 227 barriers differed by 14% of their mean in r²SCAN, 8% in HSE06, 7% in DD-PBE0 and 18% in HISS (root mean squares). On average r²SCAN's were 7% lower, and HISS's 7% higher. The following tests are of the same methods in amorphous In–Ga–Zn oxides, and not in this film. Converged again in cells eight times as large, in r²SCAN at the lower cutoff, 61 barriers moved by 0.10 eV (root mean square; 12% of their mean), and most where the defect rearranges the film widely. Nine more had saddles whose filled level lay over r²SCAN's conduction edge or within 0.3 eV of it, and at least four of those ionised. Even with their electrons kept at the defect, the nine fell by 25% on average (17% in HSE06 at those structures), and two by over 75%. Nothing that this method gives for defects in this film has been checked against measurements. Against six measured amorphous oxides with Sn or Mg, HSE06's gaps were on average 31% too narrow, and HISS's and DD-PBE0's 12 and 15% off (root mean squares). What follows is of the same method in oxides of In, Ga and Zn alone. We found no measured barrier or rate that is known to be this defect's, so these values are unchecked. Models of films' anneals and transistors' drift that were built on like calculations have missed their tests against measurements."}, {"for": ["In₂O₃, in cells of 180 atoms, cooled at 30 K/ps"], "about": "Plane-wave PAW DFT, in periodic amorphous cells of about 72 metal atoms that a learned potential quenched and r²SCAN relaxed. r²SCAN found the structures, and the hybrids are single points there. DD-PBE0 has 1/ε∞ of exact exchange, and HISS is a double range-separated hybrid. \"HSE06, relaxed\" is no single point, but has each structure converged again in HSE06. At each charge DFT relaxed starting structures about the site, and for a full shell that stayed there a learned potential proposed more. The lowest form at the site was taken, which needn't be the lowest in the cell. Where hops were searched, it then settled, step by step, into any lower minimum that it reaches with its electrons kept, either over less than 0.2 eV or, if that minimum is no hop away, by a way no higher than its lowest hop. Values are for the settled form unless they say otherwise. Only forms with the H on metal were searched, and a hydroxyl beside trapped electrons may lie lower. Further electrons count as the defect's if a metal within 4.2 Å of the H has a good share of them, so their trap may be a new bond beside it. Some starts at −1 moved metals or an O by 1 to 3 Å to make room for one, and how fast such a form arises is unknown. The learned potential followed up only the first round of those starts, and only where that gave a new or lower form. A hop moves an O or H by over 1.5 Å to another site, or changes what an H is bonded to. It keeps any trapped electrons at every minimum and saddle on its way, and in r²SCAN has a barrier back of at least 0.15 eV. Its barrier is r²SCAN's highest saddle over the start, with no zero-point energy or correction for images. Where it has several, those within 0.1 eV of that one were tested too, and some lower ones, as where its prefactor is large. Its rate adds the waiting time over any of them that lengthens the wait by a quarter or more in some method. An untested one may still be the slowest. A rate is along that one way, and counts no time in any minimum but the start. A hop's end may fall further. A single hop may be undone, so these aren't the activation energies of diffusion. A hop is a site's lowest of its sort in r²SCAN, even where the defect would sooner ionise. A site has no value where none of that sort was converged, and may have none where its search suggests a lower one, so those that have one needn't be typical. Nor has it one in a method in which the hop is shallow, with a filled level at its start or a counted saddle over the conduction edge or within 0.3 eV of it. Two sites of a cell that give the same values, as where they lead to one form, count once. The methods share their sites, so they can agree on a difference that is only the sites' scatter, and the margin is only about one standard error of a difference. Against the RPA at the same structures, 36 barriers of defects with H were on average 12% lower in r²SCAN, and 7 to 8% in HSE06 and DD-PBE0, while HISS's scattered by 12%. For 24 of bare vacancies, the root mean square difference was 5% in HSE06 and DD-PBE0, 10% in r²SCAN and 14% in HISS. Converged again in cells eight times as large, in r²SCAN at the lower cutoff, 61 barriers moved by 0.10 eV (root mean square; 12% of their mean), and most where the defect rearranges the film widely. Nine more had saddles whose filled level lay over r²SCAN's conduction edge or within 0.3 eV of it, and at least four of those ionised. Even with their electrons kept at the defect, the nine fell by 25% on average (17% in HSE06 at those structures), and two by over 75%. We found no measured barrier or rate that is known to be this defect's, so these values are unchecked. Models of films' anneals and transistors' drift that were built on like calculations have missed their tests against measurements."}], "members": [{"member": "In₂O₃, in cells of 150 atoms, cooled at 30 K/ps", "note": "Over 8 of 12 sites, with a standard error of about 0.19. In r²SCAN the defect would probably ionise first at 4 of them.", "r²SCAN": 1.26, "HSE06": 1.27, "DD-PBE0": 1.27, "HISS": 1.36, "HSE06, relaxed": 1.27}, {"member": "In₂O₃, in cells of 180 atoms, cooled at 30 K/ps", "note": "Over 11 of 21 sites, with a standard error of about 0.15. In r²SCAN the defect would probably ionise first at 6 of them.", "r²SCAN": 1.57, "HSE06": 1.63, "DD-PBE0": 1.62, "HISS": 1.76, "HSE06, relaxed": 1.61}], "agreement": {"margin": 0.27, "all methods": {"on_each_member's_sign": {"agree": 2, "disagree": 0}, "on_each_pair's_order": {"agree": 1, "disagree": 0}}, "HSE06 against r²SCAN": {"on_each_member's_sign": {"agree": 2, "disagree": 0}, "on_each_pair's_order": {"agree": 1, "disagree": 0}, "mean_difference": 0.035, "mean_absolute_difference_as_percent_of_the_mean_size": 2.5, "mean_absolute_difference_in_changes_between_members_as_percent_of_their_mean_size": 16.1}, "DD-PBE0 against r²SCAN": {"on_each_member's_sign": {"agree": 2, "disagree": 0}, "on_each_pair's_order": {"agree": 1, "disagree": 0}, "mean_difference": 0.03, "mean_absolute_difference_as_percent_of_the_mean_size": 2.1, "mean_absolute_difference_in_changes_between_members_as_percent_of_their_mean_size": 12.9}, "HISS against r²SCAN": {"on_each_member's_sign": {"agree": 2, "disagree": 0}, "on_each_pair's_order": {"agree": 1, "disagree": 0}, "mean_difference": 0.145, "mean_absolute_difference_as_percent_of_the_mean_size": 10.2, "mean_absolute_difference_in_changes_between_members_as_percent_of_their_mean_size": 29.0}, "HSE06, relaxed against r²SCAN": {"on_each_member's_sign": {"agree": 2, "disagree": 0}, "on_each_pair's_order": {"agree": 1, "disagree": 0}, "mean_difference": 0.025, "mean_absolute_difference_as_percent_of_the_mean_size": 1.8, "mean_absolute_difference_in_changes_between_members_as_percent_of_their_mean_size": 9.7}}}, {"quantity": "the mean over sites of log10 of the rate per second of the lowest hop found at charge +1 (H moves among the metals), at 400 °C", "methods_and_checks": [{"for": ["In₂O₃, in cells of 150 atoms, cooled at 30 K/ps"], "about": "Plane-wave PAW DFT, in periodic amorphous cells of 52 to 72 metal atoms that a learned potential quenched and r²SCAN relaxed. r²SCAN found the structures, and the hybrids are single points there. DD-PBE0 has 1/ε∞ of exact exchange, and HISS is a double range-separated hybrid. \"HSE06, relaxed\" is no single point, but has each structure converged again in HSE06. At each charge DFT relaxed starting structures about the site, and for a full shell that stayed there a learned potential proposed more. The lowest form at the site was taken, which needn't be the lowest in the cell. Where hops were searched, it then settled, step by step, into any lower minimum that it reaches with its electrons kept, either over less than 0.2 eV or, if that minimum is no hop away, by a way no higher than its lowest hop. Values are for the settled form unless they say otherwise. Only forms with the H on metal were searched, and a hydroxyl beside trapped electrons may lie lower, as one did by 1.1 eV in r²SCAN in a cell of amorphous SnO₂. Further electrons count as the defect's if a metal within 4.2 Å of the H has a good share of them, so their trap may be a new bond beside it. Some starts at −1 moved metals, an O or the H by 1 to 3 Å to make room for one, and how fast such a form arises is unknown. The learned potential followed up only the first round of those starts, and only where that gave a new or lower form. A hop moves an O or H by over 1.5 Å to another site, or changes what an H is bonded to. It keeps any trapped electrons at every minimum and saddle on its way, and in r²SCAN has a barrier back of at least 0.15 eV. Its barrier is r²SCAN's highest saddle over the start, with no zero-point energy or correction for images. Where it has several, those within 0.1 eV of that one were tested too, and some lower ones, as where its prefactor is large. Its rate adds the waiting time over any of them that lengthens the wait by a quarter or more in some method. An untested one may still be the slowest. A rate is along that one way, and counts no time in any minimum but the start. A hop's end may fall further. A single hop may be undone, so these aren't the activation energies of diffusion. A hop is a site's lowest of its sort in r²SCAN, even where the defect would sooner ionise. A site has no value where none of that sort was converged, and may have none where its search suggests a lower one, so those that have one needn't be typical. Nor has it one in a method in which the hop is shallow, with a filled level at its start or a counted saddle over the conduction edge or within 0.3 eV of it. Rates are from harmonic transition-state theory with quantum modes and no thermal expansion, times Skodje and Truhlar's tunnelling factor for a parabolic barrier. A prefactor is one saddle's rate divided by exp(−barrier/kT), so it includes the zero-point energy, which the barrier leaves out. Every method's rate has r²SCAN's prefactor, in which any other mode within 15 cm⁻¹ of zero counts as 15. Two sites of a cell that give the same values, as where they lead to one form, count once. The methods share their sites, so they can agree on a difference that is only the sites' scatter, and the margin is only about one standard error of a difference. A random sample of defects was repeated, across some tens of amorphous oxides of In or Sn with various other cations. Against the RPA at the same structures, 227 barriers differed by 14% of their mean in r²SCAN, 8% in HSE06, 7% in DD-PBE0 and 18% in HISS (root mean squares). On average r²SCAN's were 7% lower, and HISS's 7% higher. The following tests are of the same methods in amorphous In–Ga–Zn oxides, and not in this film. Converged again in cells eight times as large, in r²SCAN at the lower cutoff, 61 barriers moved by 0.10 eV (root mean square; 12% of their mean), and most where the defect rearranges the film widely. Nine more had saddles whose filled level lay over r²SCAN's conduction edge or within 0.3 eV of it, and at least four of those ionised. Even with their electrons kept at the defect, the nine fell by 25% on average (17% in HSE06 at those structures), and two by over 75%. Nothing that this method gives for defects in this film has been checked against measurements. Against six measured amorphous oxides with Sn or Mg, HSE06's gaps were on average 31% too narrow, and HISS's and DD-PBE0's 12 and 15% off (root mean squares). What follows is of the same method in oxides of In, Ga and Zn alone. We found no measured barrier or rate that is known to be this defect's, so these values are unchecked. Models of films' anneals and transistors' drift that were built on like calculations have missed their tests against measurements."}, {"for": ["In₂O₃, in cells of 180 atoms, cooled at 30 K/ps"], "about": "Plane-wave PAW DFT, in periodic amorphous cells of about 72 metal atoms that a learned potential quenched and r²SCAN relaxed. r²SCAN found the structures, and the hybrids are single points there. DD-PBE0 has 1/ε∞ of exact exchange, and HISS is a double range-separated hybrid. \"HSE06, relaxed\" is no single point, but has each structure converged again in HSE06. At each charge DFT relaxed starting structures about the site, and for a full shell that stayed there a learned potential proposed more. The lowest form at the site was taken, which needn't be the lowest in the cell. Where hops were searched, it then settled, step by step, into any lower minimum that it reaches with its electrons kept, either over less than 0.2 eV or, if that minimum is no hop away, by a way no higher than its lowest hop. Values are for the settled form unless they say otherwise. Only forms with the H on metal were searched, and a hydroxyl beside trapped electrons may lie lower. Further electrons count as the defect's if a metal within 4.2 Å of the H has a good share of them, so their trap may be a new bond beside it. Some starts at −1 moved metals or an O by 1 to 3 Å to make room for one, and how fast such a form arises is unknown. The learned potential followed up only the first round of those starts, and only where that gave a new or lower form. A hop moves an O or H by over 1.5 Å to another site, or changes what an H is bonded to. It keeps any trapped electrons at every minimum and saddle on its way, and in r²SCAN has a barrier back of at least 0.15 eV. Its barrier is r²SCAN's highest saddle over the start, with no zero-point energy or correction for images. Where it has several, those within 0.1 eV of that one were tested too, and some lower ones, as where its prefactor is large. Its rate adds the waiting time over any of them that lengthens the wait by a quarter or more in some method. An untested one may still be the slowest. A rate is along that one way, and counts no time in any minimum but the start. A hop's end may fall further. A single hop may be undone, so these aren't the activation energies of diffusion. A hop is a site's lowest of its sort in r²SCAN, even where the defect would sooner ionise. A site has no value where none of that sort was converged, and may have none where its search suggests a lower one, so those that have one needn't be typical. Nor has it one in a method in which the hop is shallow, with a filled level at its start or a counted saddle over the conduction edge or within 0.3 eV of it. Rates are from harmonic transition-state theory with quantum modes and no thermal expansion, times Skodje and Truhlar's tunnelling factor for a parabolic barrier. A prefactor is one saddle's rate divided by exp(−barrier/kT), so it includes the zero-point energy, which the barrier leaves out. Every method's rate has r²SCAN's prefactor, in which any other mode within 15 cm⁻¹ of zero counts as 15. Two sites of a cell that give the same values, as where they lead to one form, count once. The methods share their sites, so they can agree on a difference that is only the sites' scatter, and the margin is only about one standard error of a difference. Against the RPA at the same structures, 36 barriers of defects with H were on average 12% lower in r²SCAN, and 7 to 8% in HSE06 and DD-PBE0, while HISS's scattered by 12%. For 24 of bare vacancies, the root mean square difference was 5% in HSE06 and DD-PBE0, 10% in r²SCAN and 14% in HISS. Converged again in cells eight times as large, in r²SCAN at the lower cutoff, 61 barriers moved by 0.10 eV (root mean square; 12% of their mean), and most where the defect rearranges the film widely. Nine more had saddles whose filled level lay over r²SCAN's conduction edge or within 0.3 eV of it, and at least four of those ionised. Even with their electrons kept at the defect, the nine fell by 25% on average (17% in HSE06 at those structures), and two by over 75%. We found no measured barrier or rate that is known to be this defect's, so these values are unchecked. Models of films' anneals and transistors' drift that were built on like calculations have missed their tests against measurements."}], "members": [{"member": "In₂O₃, in cells of 150 atoms, cooled at 30 K/ps", "note": "Over 8 of 12 sites, with a standard error of about 1.41. In r²SCAN the defect would probably ionise first at 4 of them.", "r²SCAN": 3.8, "HSE06": 3.7, "DD-PBE0": 3.7, "HISS": 3.0, "HSE06, relaxed": 3.7}, {"member": "In₂O₃, in cells of 180 atoms, cooled at 30 K/ps", "note": "Over 11 of 21 sites, with a standard error of about 1.14. In r²SCAN the defect would probably ionise first at 6 of them.", "r²SCAN": 1.8, "HSE06": 1.4, "DD-PBE0": 1.4, "HISS": 0.3, "HSE06, relaxed": 1.5}], "agreement": {"margin": 2.0, "all methods": {"on_each_member's_sign": {"agree": 1, "disagree": 0, "too_close_to_tell": 1}, "on_each_pair's_order": {"agree": 0, "disagree": 0, "too_close_to_tell": 1}}, "HSE06 against r²SCAN": {"on_each_member's_sign": {"agree": 1, "disagree": 0, "too_close_to_tell": 1}, "on_each_pair's_order": {"agree": 0, "disagree": 0, "too_close_to_tell": 1}, "mean_difference": -0.25, "mean_absolute_difference_as_percent_of_the_mean_size": 8.9, "mean_absolute_difference_in_changes_between_members_as_percent_of_their_mean_size": null}, "DD-PBE0 against r²SCAN": {"on_each_member's_sign": {"agree": 1, "disagree": 0, "too_close_to_tell": 1}, "on_each_pair's_order": {"agree": 0, "disagree": 0, "too_close_to_tell": 1}, "mean_difference": -0.25, "mean_absolute_difference_as_percent_of_the_mean_size": 8.9, "mean_absolute_difference_in_changes_between_members_as_percent_of_their_mean_size": null}, "HISS against r²SCAN": {"on_each_member's_sign": {"agree": 1, "disagree": 0, "too_close_to_tell": 1}, "on_each_pair's_order": {"agree": 0, "disagree": 0, "too_close_to_tell": 1}, "mean_difference": -1.15, "mean_absolute_difference_as_percent_of_the_mean_size": 41.1, "mean_absolute_difference_in_changes_between_members_as_percent_of_their_mean_size": null}, "HSE06, relaxed against r²SCAN": {"on_each_member's_sign": {"agree": 1, "disagree": 0, "too_close_to_tell": 1}, "on_each_pair's_order": {"agree": 0, "disagree": 0, "too_close_to_tell": 1}, "mean_difference": -0.2, "mean_absolute_difference_as_percent_of_the_mean_size": 7.1, "mean_absolute_difference_in_changes_between_members_as_percent_of_their_mean_size": null}}}]}